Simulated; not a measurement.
{"material": "Ir in Ta at 550 K", "family": "solutes at the grain boundaries of liners, plugs and other chip metals", "design": {"metal": "Ta", "solute": "Ir", "kelvin": 550}, "subject": "A solute's segregation to high-angle grain boundaries of a metal", "method": "The DFT code: r²SCAN with PAW at 420 eV and Gaussian smearing of 0.2 eV, extrapolated to none, with spin where the host is Co, and a starting spin on solutes that may keep one. One solute lies in a crystal of 96 to 128 atoms, or at one of three high-angle boundaries in a periodic bicrystal of 80 to 112. The learned potential PET-OMat (or PET-MAD, for Ti, and for O and F in Co, Mo and W) picks up to four sites at each, and DFT relaxes them. The boundaries' widths, the harmonic vibrations and the thermal expansion come from such a potential. White and Coghlan's isotherm combines the sites. Each energy is corrected, from DFT's stress, for the strain that the cell would release if the grain could swell or the boundary widen. The boundary's stiffness is the potential's.", "check_against_measurements": {"summary": "No usable free energy of one solute was found measured in any of these metals, so the checks are on others. On fourteen pairs in Cu, Ni, Al, Pt and Nb, the change between two solutes was 0.28 eV off, against 0.46 for predicting no change, and on ten in Fe it was 0.55 against 0.35, mostly since P and S were 1.1 and 0.7 eV too strong, with nearly every large change in the right direction. The measured values were about 0.6 of ours, so the error grows with the strength. Four pairs in hcp metals were checked, which is too few for a verdict. Ca and Y in Mg (−0.37 and −0.25 eV) were near the −0.32 and −0.27 that we derived from single boundaries' profiles (Mouhib 2024, whose own value from the peak is about −0.16, and Robson 2016). Co and Cr in Zr were too strong by 1.2 and 0.5 eV, against tracer diffusion's −0.07 and 0 (Corvalán Moya 2007), and the cause is unchecked. In an as-grown Ru film, which needn't be at equilibrium, one impurity that segregates in our calculation wasn't enriched at the boundaries (Wang and co-workers). Nothing checks the deepest site or the added volume, and the clean boundaries' energies, which the reports print, failed a check against hot metals, by threefold in W and Mo.", "properties": {"free energy of segregation to the boundaries": {"bar": "unchecked", "least_change_taken_as_resolved": "0.7 eV"}}, "failed": {"a clean boundary's energy": "an error in a change of 0.60 in the logarithm, against a bar of 0.30 and 0.50 for predicting no change"}}, "limits": "Three ordered boundaries stand for a polycrystal's. The sites fill independently, so solutes neither attract nor repel one another, beyond their own images 5 to 10 Å away. Whether the solute would dissolve or precipitate isn't tested. A site is set aside if the boundary rebuilds around it and stays so without the solute. In the small cell one grain can slide about 1 Å towards a solute. Such sites are kept, and their number is rough. A solute with no preference comes out near −0.05 eV, since the sites that are counted can make several monolayers. The boundaries in Ti, hcp Co and Au include twins or other boundaries of low energy, since some that are more general rebuild in the potential. r²SCAN in the DFT code gives hcp Co a fault of −75 mJ/m², against a measured 27 (Korner 1983), and magnetises Pd, which is held nonmagnetic here. The causes are unchecked. A solute with spin starts from one state in each cell, and no lower one is sought. In test cells of non-magnetic metals, of which only Cu's had a grain boundary, other starts lowered none by more than 0.13 eV, except Co in Au (0.7 eV). At the twist boundaries of Ti and hcp Co, the k-mesh lacks some of the cell's symmetry along its long axis, which the DFT code may warn of. The effect wasn't measured.", "values": [{"property": "volume that one dissolved atom adds", "value": -5.739, "unit": "Å³"}, {"property": "free energy of segregation to the boundaries", "value": -0.285, "unit": "eV"}, {"property": "segregation energy at the deepest site that was calculated", "value": -0.149, "unit": "eV"}], "free_energy_of_segregation_eV_by_kelvin": {"400": -0.232, "500": -0.267, "600": -0.304, "700": -0.343, "800": -0.385, "900": -0.429}, "report": "Ta is bcc here, with a = 3.305 Å and a bulk modulus of 202 GPa.\nIn the grain, Ir (in place of one Ta, 14 neighbours at 2.82–3.33 Å and the next at 4.66) changes the volume by -5.74 Å³, or -32% of one Ta atom's. The learned potential PET-OMat relaxed that cell, and r²SCAN's forces on it were too small to ask for a further step.\nThe energy to move one Ir from the grain to each site, without vibrations, so that a negative one attracts it. The learned potential PET-OMat picked and first relaxed these sites, and r²SCAN in the DFT code relaxed them further wherever its forces asked for that. A site's number names a place in that clean boundary, and is the same for every solute in this metal. Its count can take in other sites that are nearly alike.\n  Σ11(332) tilt, clean 1.24 J/m² at 0 K:\n    +0.13 eV, counted as 7.8 sites/nm² (in place of one Ta, 0.1 Å from site 1, with like sites only 3.05 Å apart, 12 neighbours at 2.60–3.23 Å and the next at 4.37)\n    +0.17 eV, counted as 7.8 sites/nm² (in place of one Ta, 0.3 Å from site 8, 14 neighbours at 2.80–3.34 Å and the next at 4.59)\n  Σ5(310) tilt, clean 1.55 J/m² at 0 K:\n    -0.02 eV, counted as 11.6 sites/nm² (in place of one Ta, 0.1 Å from site 2, 13 neighbours at 2.61–3.45 Å and the next at 4.48)\n    +0.13 eV, counted as 11.6 sites/nm² (interstitial, with like sites only 2.81 Å apart, 10 neighbours at 2.45–3.31 Å and the next at 4.00)\n    +0.23 eV, counted as 11.6 sites/nm² (in place of one Ta, 0.0 Å from site 4, with like sites only 2.81 Å apart, 14 neighbours at 2.72–3.50 Å and the next at 4.51)\n    +0.26 eV, counted as 11.6 sites/nm² (in place of one Ta, 0.2 Å from site 3, 13 neighbours at 2.77–3.36 Å and the next at 4.00)\n  Σ5(210) tilt, clean 1.50 J/m² at 0 K:\n    -0.15 eV, counted as 4.1 sites/nm² (in place of one Ta, 0.0 Å from site 2, 12 neighbours at 2.66–3.27 Å and the next at 4.40)\n    -0.12 eV, counted as 8.2 sites/nm² (in place of one Ta, 0.2 Å from site 4, 12 neighbours at 2.66–3.29 Å and the next at 3.90)\n    -0.08 eV, counted as 4.1 sites/nm² (in place of one Ta, 0.2 Å from site 3, with like sites only 2.63 Å apart, 12 neighbours at 2.57–3.30 Å and the next at 4.33)\n    +0.26 eV, counted as 4.1 sites/nm² (interstitial, 10 neighbours at 2.53–3.23 Å and the next at 4.08)\nTo the three boundaries together, at 550 K and a quarter of a monolayer, the free energy of segregation is -0.28 eV. It would be -0.06 without the vibrations and thermal expansion, which are the learned potential's, on the structures that it relaxed.", "cells": [{"cell": "clean grain", "k_mesh": [4, 4, 4], "energy_eV": -1272872.4726593425, "stress_GPa": [[-0.051, 0.0, -0.0], [0.0, -0.051, 0.0], [-0.0, 0.0, -0.051]], "total_site_moment_bohr_magnetons": 0.0, "start_made_by": "the ideal lattice", "start_angstrom": {"symbols": ["Ta", "Ta", "Ta", "Ta", "Ta", "Ta", "Ta", "Ta", "Ta", "Ta", "Ta", "Ta", "Ta", "Ta", "Ta", "Ta", "Ta", "Ta", "Ta", "Ta", "Ta", "Ta", "Ta", "Ta", "Ta", "Ta", "Ta", "Ta", "Ta", "Ta", "Ta", "Ta", "Ta", "Ta", "Ta", "Ta", "Ta", "Ta", "Ta", "Ta", "Ta", "Ta", "Ta", "Ta", "Ta", "Ta", "Ta", "Ta", "Ta", "Ta", "Ta", "Ta", "Ta", "Ta", "Ta", "Ta", "Ta", "Ta", "Ta", "Ta", "Ta", "Ta", "Ta", "Ta", "Ta", "Ta", "Ta", "Ta", "Ta", "Ta", "Ta", "Ta", "Ta", "Ta", "Ta", "Ta", "Ta", "Ta", "Ta", "Ta", "Ta", "Ta", "Ta", "Ta", "Ta", "Ta", "Ta", "Ta", "Ta", "Ta", "Ta", "Ta", "Ta", "Ta", "Ta", "Ta", "Ta", "Ta", "Ta", "Ta", "Ta", "Ta", "Ta", "Ta", "Ta", "Ta", "Ta", "Ta", "Ta", "Ta", "Ta", "Ta", "Ta", "Ta", "Ta", "Ta", "Ta", "Ta", "Ta", "Ta", "Ta", "Ta", "Ta", "Ta", "Ta", "Ta", "Ta", "Ta"], "cell": [[13.2208, 0.0, 0.0], [0.0, 13.2208, 0.0], [0.0, 0.0, 13.2208]], "positions": [[0.0, 0.0, 0.0], [1.6526, 1.6526, 1.6526], [0.0, 0.0, 3.3052], [1.6526, 1.6526, 4.9578], [0.0, 0.0, 6.6104], [1.6526, 1.6526, 8.263], [0.0, 0.0, 9.9156], [1.6526, 1.6526, 11.5682], [0.0, 3.3052, 0.0], [1.6526, 4.9578, 1.6526], [0.0, 3.3052, 3.3052], [1.6526, 4.9578, 4.9578], [0.0, 3.3052, 6.6104], [1.6526, 4.9578, 8.263], [0.0, 3.3052, 9.9156], [1.6526, 4.9578, 11.5682], [0.0, 6.6104, 0.0], [1.6526, 8.263, 1.6526], [0.0, 6.6104, 3.3052], [1.6526, 8.263, 4.9578], [0.0, 6.6104, 6.6104], [1.6526, 8.263, 8.263], [0.0, 6.6104, 9.9156], [1.6526, 8.263, 11.5682], [0.0, 9.9156, 0.0], [1.6526, 11.5682, 1.6526], [0.0, 9.9156, 3.3052], [1.6526, 11.5682, 4.9578], [0.0, 9.9156, 6.6104], [1.6526, 11.5682, 8.263], [0.0, 9.9156, 9.9156], [1.6526, 11.5682, 11.5682], [3.3052, 0.0, 0.0], [4.9578, 1.6526, 1.6526], [3.3052, 0.0, 3.3052], [4.9578, 1.6526, 4.9578], [3.3052, 0.0, 6.6104], [4.9578, 1.6526, 8.263], [3.3052, 0.0, 9.9156], [4.9578, 1.6526, 11.5682], [3.3052, 3.3052, 0.0], [4.9578, 4.9578, 1.6526], [3.3052, 3.3052, 3.3052], [4.9578, 4.9578, 4.9578], [3.3052, 3.3052, 6.6104], [4.9578, 4.9578, 8.263], [3.3052, 3.3052, 9.9156], [4.9578, 4.9578, 11.5682], [3.3052, 6.6104, 0.0], [4.9578, 8.263, 1.6526], [3.3052, 6.6104, 3.3052], [4.9578, 8.263, 4.9578], [3.3052, 6.6104, 6.6104], [4.9578, 8.263, 8.263], [3.3052, 6.6104, 9.9156], [4.9578, 8.263, 11.5682], [3.3052, 9.9156, 0.0], [4.9578, 11.5682, 1.6526], [3.3052, 9.9156, 3.3052], [4.9578, 11.5682, 4.9578], [3.3052, 9.9156, 6.6104], [4.9578, 11.5682, 8.263], [3.3052, 9.9156, 9.9156], [4.9578, 11.5682, 11.5682], [6.6104, 0.0, 0.0], [8.263, 1.6526, 1.6526], [6.6104, 0.0, 3.3052], [8.263, 1.6526, 4.9578], [6.6104, 0.0, 6.6104], [8.263, 1.6526, 8.263], [6.6104, 0.0, 9.9156], [8.263, 1.6526, 11.5682], [6.6104, 3.3052, 0.0], [8.263, 4.9578, 1.6526], [6.6104, 3.3052, 3.3052], [8.263, 4.9578, 4.9578], [6.6104, 3.3052, 6.6104], [8.263, 4.9578, 8.263], [6.6104, 3.3052, 9.9156], [8.263, 4.9578, 11.5682], [6.6104, 6.6104, 0.0], [8.263, 8.263, 1.6526], [6.6104, 6.6104, 3.3052], [8.263, 8.263, 4.9578], [6.6104, 6.6104, 6.6104], [8.263, 8.263, 8.263], [6.6104, 6.6104, 9.9156], [8.263, 8.263, 11.5682], [6.6104, 9.9156, 0.0], [8.263, 11.5682, 1.6526], [6.6104, 9.9156, 3.3052], [8.263, 11.5682, 4.9578], [6.6104, 9.9156, 6.6104], [8.263, 11.5682, 8.263], [6.6104, 9.9156, 9.9156], [8.263, 11.5682, 11.5682], [9.9156, 0.0, 0.0], [11.5682, 1.6526, 1.6526], [9.9156, 0.0, 3.3052], [11.5682, 1.6526, 4.9578], [9.9156, 0.0, 6.6104], [11.5682, 1.6526, 8.263], [9.9156, 0.0, 9.9156], [11.5682, 1.6526, 11.5682], [9.9156, 3.3052, 0.0], [11.5682, 4.9578, 1.6526], [9.9156, 3.3052, 3.3052], [11.5682, 4.9578, 4.9578], [9.9156, 3.3052, 6.6104], [11.5682, 4.9578, 8.263], [9.9156, 3.3052, 9.9156], [11.5682, 4.9578, 11.5682], [9.9156, 6.6104, 0.0], [11.5682, 8.263, 1.6526], [9.9156, 6.6104, 3.3052], [11.5682, 8.263, 4.9578], [9.9156, 6.6104, 6.6104], [11.5682, 8.263, 8.263], [9.9156, 6.6104, 9.9156], [11.5682, 8.263, 11.5682], [9.9156, 9.9156, 0.0], [11.5682, 11.5682, 1.6526], [9.9156, 9.9156, 3.3052], [11.5682, 11.5682, 4.9578], [9.9156, 9.9156, 6.6104], [11.5682, 11.5682, 8.263], [9.9156, 9.9156, 9.9156], [11.5682, 11.5682, 11.5682]]}, "relaxed_by_dft_angstrom": {"symbols": ["Ta", "Ta", "Ta", "Ta", "Ta", "Ta", "Ta", "Ta", "Ta", "Ta", "Ta", "Ta", "Ta", "Ta", "Ta", "Ta", "Ta", "Ta", "Ta", "Ta", "Ta", "Ta", "Ta", "Ta", "Ta", "Ta", "Ta", "Ta", "Ta", "Ta", "Ta", "Ta", "Ta", "Ta", "Ta", "Ta", "Ta", "Ta", "Ta", "Ta", "Ta", "Ta", "Ta", "Ta", "Ta", "Ta", "Ta", "Ta", "Ta", "Ta", "Ta", "Ta", "Ta", "Ta", "Ta", "Ta", "Ta", "Ta", "Ta", "Ta", "Ta", "Ta", "Ta", "Ta", "Ta", "Ta", "Ta", "Ta", "Ta", "Ta", "Ta", "Ta", "Ta", "Ta", "Ta", "Ta", "Ta", "Ta", "Ta", "Ta", "Ta", "Ta", "Ta", "Ta", "Ta", "Ta", "Ta", "Ta", "Ta", "Ta", "Ta", "Ta", "Ta", "Ta", "Ta", "Ta", "Ta", "Ta", "Ta", "Ta", "Ta", "Ta", "Ta", "Ta", "Ta", "Ta", "Ta", "Ta", "Ta", "Ta", "Ta", "Ta", "Ta", "Ta", "Ta", "Ta", "Ta", "Ta", "Ta", "Ta", "Ta", "Ta", "Ta", "Ta", "Ta", "Ta", "Ta", "Ta"], "cell": [[13.2208, 0.0, 0.0], [0.0, 13.2208, 0.0], [0.0, 0.0, 13.2208]], "positions": [[-0.0, -0.0, -0.0], [1.6526, 1.6526, 1.6526], [-0.0, -0.0, 3.3052], [1.6526, 1.6526, 4.9578], [-0.0, -0.0, 6.6104], [1.6526, 1.6526, 8.263], [-0.0, -0.0, 9.9156], [1.6526, 1.6526, 11.5682], [-0.0, 3.3052, -0.0], [1.6526, 4.9578, 1.6526], [-0.0, 3.3052, 3.3052], [1.6526, 4.9578, 4.9578], [-0.0, 3.3052, 6.6104], [1.6526, 4.9578, 8.263], [-0.0, 3.3052, 9.9156], [1.6526, 4.9578, 11.5682], [-0.0, 6.6104, -0.0], [1.6526, 8.263, 1.6526], [-0.0, 6.6104, 3.3052], [1.6526, 8.263, 4.9578], [-0.0, 6.6104, 6.6104], [1.6526, 8.263, 8.263], [-0.0, 6.6104, 9.9156], [1.6526, 8.263, 11.5682], [-0.0, 9.9156, -0.0], [1.6526, 11.5682, 1.6526], [-0.0, 9.9156, 3.3052], [1.6526, 11.5682, 4.9578], [-0.0, 9.9156, 6.6104], [1.6526, 11.5682, 8.263], [-0.0, 9.9156, 9.9156], [1.6526, 11.5682, 11.5682], [3.3052, -0.0, -0.0], [4.9578, 1.6526, 1.6526], [3.3052, -0.0, 3.3052], [4.9578, 1.6526, 4.9578], [3.3052, -0.0, 6.6104], [4.9578, 1.6526, 8.263], [3.3052, -0.0, 9.9156], [4.9578, 1.6526, 11.5682], [3.3052, 3.3052, -0.0], [4.9578, 4.9578, 1.6526], [3.3052, 3.3052, 3.3052], [4.9578, 4.9578, 4.9578], [3.3052, 3.3052, 6.6104], [4.9578, 4.9578, 8.263], [3.3052, 3.3052, 9.9156], [4.9578, 4.9578, 11.5682], [3.3052, 6.6104, -0.0], [4.9578, 8.263, 1.6526], [3.3052, 6.6104, 3.3052], [4.9578, 8.263, 4.9578], [3.3052, 6.6104, 6.6104], [4.9578, 8.263, 8.263], [3.3052, 6.6104, 9.9156], [4.9578, 8.263, 11.5682], [3.3052, 9.9156, -0.0], [4.9578, 11.5682, 1.6526], [3.3052, 9.9156, 3.3052], [4.9578, 11.5682, 4.9578], [3.3052, 9.9156, 6.6104], [4.9578, 11.5682, 8.263], [3.3052, 9.9156, 9.9156], [4.9578, 11.5682, 11.5682], [6.6104, -0.0, -0.0], [8.263, 1.6526, 1.6526], [6.6104, -0.0, 3.3052], [8.263, 1.6526, 4.9578], [6.6104, -0.0, 6.6104], [8.263, 1.6526, 8.263], [6.6104, -0.0, 9.9156], [8.263, 1.6526, 11.5682], [6.6104, 3.3052, -0.0], [8.263, 4.9578, 1.6526], [6.6104, 3.3052, 3.3052], [8.263, 4.9578, 4.9578], [6.6104, 3.3052, 6.6104], [8.263, 4.9578, 8.263], [6.6104, 3.3052, 9.9156], [8.263, 4.9578, 11.5682], [6.6104, 6.6104, -0.0], [8.263, 8.263, 1.6526], [6.6104, 6.6104, 3.3052], [8.263, 8.263, 4.9578], [6.6104, 6.6104, 6.6104], [8.263, 8.263, 8.263], [6.6104, 6.6104, 9.9156], [8.263, 8.263, 11.5682], [6.6104, 9.9156, -0.0], [8.263, 11.5682, 1.6526], [6.6104, 9.9156, 3.3052], [8.263, 11.5682, 4.9578], [6.6104, 9.9156, 6.6104], [8.263, 11.5682, 8.263], [6.6104, 9.9156, 9.9156], [8.263, 11.5682, 11.5682], [9.9156, -0.0, -0.0], [11.5682, 1.6526, 1.6526], [9.9156, -0.0, 3.3052], [11.5682, 1.6526, 4.9578], [9.9156, -0.0, 6.6104], [11.5682, 1.6526, 8.263], [9.9156, -0.0, 9.9156], [11.5682, 1.6526, 11.5682], [9.9156, 3.3052, -0.0], [11.5682, 4.9578, 1.6526], [9.9156, 3.3052, 3.3052], [11.5682, 4.9578, 4.9578], [9.9156, 3.3052, 6.6104], [11.5682, 4.9578, 8.263], [9.9156, 3.3052, 9.9156], [11.5682, 4.9578, 11.5682], [9.9156, 6.6104, -0.0], [11.5682, 8.263, 1.6526], [9.9156, 6.6104, 3.3052], [11.5682, 8.263, 4.9578], [9.9156, 6.6104, 6.6104], [11.5682, 8.263, 8.263], [9.9156, 6.6104, 9.9156], [11.5682, 8.263, 11.5682], [9.9156, 9.9156, -0.0], [11.5682, 11.5682, 1.6526], [9.9156, 9.9156, 3.3052], [11.5682, 11.5682, 4.9578], [9.9156, 9.9156, 6.6104], [11.5682, 11.5682, 8.263], [9.9156, 9.9156, 9.9156], [11.5682, 11.5682, 11.5682]]}}, {"cell": "grain with one Ir", "site": "in place of one Ta, 14 neighbours at 2.82–3.33 Å and the next at 4.66", "energy_from_the_grain_eV": 0.0, "k_mesh": [4, 4, 4], "energy_eV": -1274878.9261966941, "stress_GPa": [[0.4514, -0.0, -0.0], [-0.0, 0.4514, -0.0], [-0.0, -0.0, 0.4514]], "total_site_moment_bohr_magnetons": 0.0, "start_made_by": "relaxation in the learned potential PET-OMat", "start_angstrom": {"symbols": ["Ir", "Ta", "Ta", "Ta", "Ta", "Ta", "Ta", "Ta", "Ta", "Ta", "Ta", "Ta", "Ta", "Ta", "Ta", "Ta", "Ta", "Ta", "Ta", "Ta", "Ta", "Ta", "Ta", "Ta", "Ta", "Ta", "Ta", "Ta", "Ta", "Ta", "Ta", "Ta", "Ta", "Ta", "Ta", "Ta", "Ta", "Ta", "Ta", "Ta", "Ta", "Ta", "Ta", "Ta", "Ta", "Ta", "Ta", "Ta", "Ta", "Ta", "Ta", "Ta", "Ta", "Ta", "Ta", "Ta", "Ta", "Ta", "Ta", "Ta", "Ta", "Ta", "Ta", "Ta", "Ta", "Ta", "Ta", "Ta", "Ta", "Ta", "Ta", "Ta", "Ta", "Ta", "Ta", "Ta", "Ta", "Ta", "Ta", "Ta", "Ta", "Ta", "Ta", "Ta", "Ta", "Ta", "Ta", "Ta", "Ta", "Ta", "Ta", "Ta", "Ta", "Ta", "Ta", "Ta", "Ta", "Ta", "Ta", "Ta", "Ta", "Ta", "Ta", "Ta", "Ta", "Ta", "Ta", "Ta", "Ta", "Ta", "Ta", "Ta", "Ta", "Ta", "Ta", "Ta", "Ta", "Ta", "Ta", "Ta", "Ta", "Ta", "Ta", "Ta", "Ta", "Ta", "Ta", "Ta"], "cell": [[13.2208, 0.0, 0.0], [0.0, 13.2208, 0.0], [0.0, 0.0, 13.2208]], "positions": [[0.000457, 0.001355, 0.004553], [1.628397, 1.629295, 1.632492], [0.000457, 0.001355, 3.332395], [1.652871, 1.65377, 4.948199], [0.000457, 0.001355, 6.614953], [1.652871, 1.65377, 8.281707], [0.000457, 0.001355, 9.89751], [1.628397, 1.629295, 11.597413], [0.000457, 3.329198, 0.004553], [1.652871, 4.945001, 1.656967], [0.000457, 3.298071, 3.301269], [1.652429, 4.959912, 4.963109], [0.000457, 3.299661, 6.614953], [1.652429, 4.959912, 8.266796], [0.000457, 3.298071, 9.928637], [1.652871, 4.945001, 11.572939], [0.000457, 6.611755, 0.004553], [1.652871, 8.278509, 1.656967], [0.000457, 6.611755, 3.302858], [1.652429, 8.263599, 4.963109], [0.000457, 6.611755, 6.614953], [1.652429, 8.263599, 8.266796], [0.000457, 6.611755, 9.927048], [1.652871, 8.278509, 11.572939], [0.000457, 9.894313, 0.004553], [1.628397, 11.594216, 1.632492], [0.000457, 9.925439, 3.301269], [1.652871, 11.569741, 4.948199], [0.000457, 9.92385, 6.614953], [1.652871, 11.569741, 8.281707], [0.000457, 9.925439, 9.928637], [1.628397, 11.594216, 11.597413], [3.3283, 0.001355, 0.004553], [4.944103, 1.65377, 1.656967], [3.297173, 0.001355, 3.301269], [4.959014, 1.653327, 4.963109], [3.298762, 0.001355, 6.614953], [4.959014, 1.653327, 8.266796], [3.297173, 0.001355, 9.928637], [4.944103, 1.65377, 11.572939], [3.297173, 3.298071, 0.004553], [4.959014, 4.959912, 1.656525], [3.299191, 3.300089, 3.303287], [4.957815, 4.958713, 4.961911], [3.301573, 3.302471, 6.614953], [4.957815, 4.958713, 8.267995], [3.299191, 3.300089, 9.926619], [4.959014, 4.959912, 11.573381], [3.298762, 6.611755, 0.004553], [4.959014, 8.263599, 1.656525], [3.301573, 6.611755, 3.305668], [4.957815, 8.264798, 4.961911], [3.308746, 6.611755, 6.614953], [4.957815, 8.264798, 8.267995], [3.301573, 6.611755, 9.924237], [4.959014, 8.263599, 11.573381], [3.297173, 9.925439, 0.004553], [4.944103, 11.569741, 1.656967], [3.299191, 9.923422, 3.303287], [4.959014, 11.570184, 4.963109], [3.301573, 9.92104, 6.614953], [4.959014, 11.570184, 8.266796], [3.299191, 9.923422, 9.926619], [4.944103, 11.569741, 11.572939], [6.610857, 0.001355, 0.004553], [8.277611, 1.65377, 1.656967], [6.610857, 0.001355, 3.302858], [8.262701, 1.653327, 4.963109], [6.610857, 0.001355, 6.614953], [8.262701, 1.653327, 8.266796], [6.610857, 0.001355, 9.927048], [8.277611, 1.65377, 11.572939], [6.610857, 3.299661, 0.004553], [8.262701, 4.959912, 1.656525], [6.610857, 3.302471, 3.305668], [8.2639, 4.958713, 4.961911], [6.610857, 3.309644, 6.614953], [8.2639, 4.958713, 8.267995], [6.610857, 3.302471, 9.924237], [8.262701, 4.959912, 11.573381], [6.610857, 6.611755, 0.004553], [8.262701, 8.263599, 1.656525], [6.610857, 6.611755, 3.312842], [8.2639, 8.264798, 4.961911], [6.610857, 6.611755, 6.614953], [8.2639, 8.264798, 8.267995], [6.610857, 6.611755, 9.917064], [8.262701, 8.263599, 11.573381], [6.610857, 9.92385, 0.004553], [8.277611, 11.569741, 1.656967], [6.610857, 9.92104, 3.305668], [8.262701, 11.570184, 4.963109], [6.610857, 9.913866, 6.614953], [8.262701, 11.570184, 8.266796], [6.610857, 9.92104, 9.924237], [8.277611, 11.569741, 11.572939], [9.893415, 0.001355, 0.004553], [11.593318, 1.629295, 1.632492], [9.924541, 0.001355, 3.301269], [11.568843, 1.65377, 4.948199], [9.922952, 0.001355, 6.614953], [11.568843, 1.65377, 8.281707], [9.924541, 0.001355, 9.928637], [11.593318, 1.629295, 11.597413], [9.924541, 3.298071, 0.004553], [11.568843, 4.945001, 1.656967], [9.922523, 3.300089, 3.303287], [11.569286, 4.959912, 4.963109], [9.920142, 3.302471, 6.614953], [11.569286, 4.959912, 8.266796], [9.922523, 3.300089, 9.926619], [11.568843, 4.945001, 11.572939], [9.922952, 6.611755, 0.004553], [11.568843, 8.278509, 1.656967], [9.920142, 6.611755, 3.305668], [11.569286, 8.263599, 4.963109], [9.912968, 6.611755, 6.614953], [11.569286, 8.263599, 8.266796], [9.920142, 6.611755, 9.924237], [11.568843, 8.278509, 11.572939], [9.924541, 9.925439, 0.004553], [11.593318, 11.594216, 1.632492], [9.922523, 9.923422, 3.303287], [11.568843, 11.569741, 4.948199], [9.920142, 9.92104, 6.614953], [11.568843, 11.569741, 8.281707], [9.922523, 9.923422, 9.926619], [11.593318, 11.594216, 11.597413]]}, "relaxed_by_dft_angstrom": {"symbols": ["Ir", "Ta", "Ta", "Ta", "Ta", "Ta", "Ta", "Ta", "Ta", "Ta", "Ta", "Ta", "Ta", "Ta", "Ta", "Ta", "Ta", "Ta", "Ta", "Ta", "Ta", "Ta", "Ta", "Ta", "Ta", "Ta", "Ta", "Ta", "Ta", "Ta", "Ta", "Ta", "Ta", "Ta", "Ta", "Ta", "Ta", "Ta", "Ta", "Ta", "Ta", "Ta", "Ta", "Ta", "Ta", "Ta", "Ta", "Ta", "Ta", "Ta", "Ta", "Ta", "Ta", "Ta", "Ta", "Ta", "Ta", "Ta", "Ta", "Ta", "Ta", "Ta", "Ta", "Ta", "Ta", "Ta", "Ta", "Ta", "Ta", "Ta", "Ta", "Ta", "Ta", "Ta", "Ta", "Ta", "Ta", "Ta", "Ta", "Ta", "Ta", "Ta", "Ta", "Ta", "Ta", "Ta", "Ta", "Ta", "Ta", "Ta", "Ta", "Ta", "Ta", "Ta", "Ta", "Ta", "Ta", "Ta", "Ta", "Ta", "Ta", "Ta", "Ta", "Ta", "Ta", "Ta", "Ta", "Ta", "Ta", "Ta", "Ta", "Ta", "Ta", "Ta", "Ta", "Ta", "Ta", "Ta", "Ta", "Ta", "Ta", "Ta", "Ta", "Ta", "Ta", "Ta", "Ta", "Ta"], "cell": [[13.2208, 0.0, 0.0], [0.0, 13.2208, 0.0], [0.0, 0.0, 13.2208]], "positions": [[0.000457, 0.001355, 0.004553], [1.628397, 1.629295, 1.632492], [0.000457, 0.001355, 3.332395], [1.652871, 1.653769, 4.948199], [0.000457, 0.001355, 6.614953], [1.652871, 1.653769, 8.281707], [0.000457, 0.001355, 9.89751], [1.628397, 1.629295, 11.597413], [0.000457, 3.329198, 0.004553], [1.652871, 4.945001, 1.656967], [0.000457, 3.298071, 3.301269], [1.652429, 4.959912, 4.963109], [0.000457, 3.29966, 6.614953], [1.652429, 4.959912, 8.266796], [0.000457, 3.298071, 9.928637], [1.652871, 4.945001, 11.572939], [0.000457, 6.611755, 0.004553], [1.652871, 8.278509, 1.656967], [0.000457, 6.611755, 3.302858], [1.652429, 8.263599, 4.963109], [0.000457, 6.611755, 6.614953], [1.652429, 8.263599, 8.266796], [0.000457, 6.611755, 9.927048], [1.652871, 8.278509, 11.572939], [0.000457, 9.894313, 0.004553], [1.628397, 11.594216, 1.632492], [0.000457, 9.925439, 3.301269], [1.652871, 11.569741, 4.948199], [0.000457, 9.92385, 6.614953], [1.652871, 11.569741, 8.281707], [0.000457, 9.925439, 9.928637], [1.628397, 11.594216, 11.597413], [3.3283, 0.001355, 0.004553], [4.944103, 1.653769, 1.656967], [3.297173, 0.001355, 3.301269], [4.959014, 1.653327, 4.963109], [3.298762, 0.001355, 6.614953], [4.959014, 1.653327, 8.266796], [3.297173, 0.001355, 9.928637], [4.944103, 1.653769, 11.572939], [3.297173, 3.298071, 0.004553], [4.959014, 4.959912, 1.656525], [3.299191, 3.300089, 3.303287], [4.957815, 4.958713, 4.961911], [3.301573, 3.302471, 6.614953], [4.957815, 4.958713, 8.267995], [3.299191, 3.300089, 9.926619], [4.959014, 4.959912, 11.573381], [3.298762, 6.611755, 0.004553], [4.959014, 8.263599, 1.656525], [3.301573, 6.611755, 3.305668], [4.957815, 8.264798, 4.961911], [3.308746, 6.611755, 6.614953], [4.957815, 8.264798, 8.267995], [3.301573, 6.611755, 9.924237], [4.959014, 8.263599, 11.573381], [3.297173, 9.925439, 0.004553], [4.944103, 11.569741, 1.656967], [3.299191, 9.923421, 3.303287], [4.959014, 11.570184, 4.963109], [3.301573, 9.92104, 6.614953], [4.959014, 11.570184, 8.266796], [3.299191, 9.923421, 9.926619], [4.944103, 11.569741, 11.572939], [6.610857, 0.001355, 0.004553], [8.277611, 1.653769, 1.656967], [6.610857, 0.001355, 3.302858], [8.262701, 1.653327, 4.963109], [6.610857, 0.001355, 6.614953], [8.262701, 1.653327, 8.266796], [6.610857, 0.001355, 9.927048], [8.277611, 1.653769, 11.572939], [6.610857, 3.29966, 0.004553], [8.262701, 4.959912, 1.656525], [6.610857, 3.302471, 3.305668], [8.2639, 4.958713, 4.961911], [6.610857, 3.309644, 6.614953], [8.2639, 4.958713, 8.267995], [6.610857, 3.302471, 9.924237], [8.262701, 4.959912, 11.573381], [6.610857, 6.611755, 0.004553], [8.262701, 8.263599, 1.656525], [6.610857, 6.611755, 3.312842], [8.2639, 8.264798, 4.961911], [6.610857, 6.611755, 6.614953], [8.2639, 8.264798, 8.267995], [6.610857, 6.611755, 9.917064], [8.262701, 8.263599, 11.573381], [6.610857, 9.92385, 0.004553], [8.277611, 11.569741, 1.656967], [6.610857, 9.92104, 3.305668], [8.262701, 11.570184, 4.963109], [6.610857, 9.913866, 6.614953], [8.262701, 11.570184, 8.266796], [6.610857, 9.92104, 9.924237], [8.277611, 11.569741, 11.572939], [9.893415, 0.001355, 0.004553], [11.593318, 1.629295, 1.632492], [9.924541, 0.001355, 3.301269], [11.568843, 1.653769, 4.948199], [9.922952, 0.001355, 6.614953], [11.568843, 1.653769, 8.281707], [9.924541, 0.001355, 9.928637], [11.593318, 1.629295, 11.597413], [9.924541, 3.298071, 0.004553], [11.568843, 4.945001, 1.656967], [9.922523, 3.300089, 3.303287], [11.569286, 4.959912, 4.963109], [9.920142, 3.302471, 6.614953], [11.569286, 4.959912, 8.266796], [9.922523, 3.300089, 9.926619], [11.568843, 4.945001, 11.572939], [9.922952, 6.611755, 0.004553], [11.568843, 8.278509, 1.656967], [9.920142, 6.611755, 3.305668], [11.569286, 8.263599, 4.963109], [9.912968, 6.611755, 6.614953], [11.569286, 8.263599, 8.266796], [9.920142, 6.611755, 9.924237], [11.568843, 8.278509, 11.572939], [9.924541, 9.925439, 0.004553], [11.593318, 11.594216, 1.632492], [9.922523, 9.923421, 3.303287], [11.568843, 11.569741, 4.948199], [9.920142, 9.92104, 6.614953], [11.568843, 11.569741, 8.281707], [9.922523, 9.923421, 9.926619], [11.593318, 11.594216, 11.597413]]}}, {"cell": "clean Σ11(332) tilt boundary", "k_mesh": [4, 6, 1], "energy_eV": -795537.3763485311, "stress_GPa": [[-1.1712, 0.0, -0.0], [0.0, -0.2354, -0.0], [-0.0, -0.0, 0.5971]], "total_site_moment_bohr_magnetons": 0.0, "start_made_by": "relaxation in the learned potential PET-OMat", "start_angstrom": {"symbols": ["Ta", "Ta", "Ta", "Ta", "Ta", "Ta", "Ta", "Ta", "Ta", "Ta", "Ta", "Ta", "Ta", "Ta", "Ta", "Ta", "Ta", "Ta", "Ta", "Ta", "Ta", "Ta", "Ta", "Ta", "Ta", "Ta", "Ta", "Ta", "Ta", "Ta", "Ta", "Ta", "Ta", "Ta", "Ta", "Ta", "Ta", "Ta", "Ta", "Ta", "Ta", "Ta", "Ta", "Ta", "Ta", "Ta", "Ta", "Ta", "Ta", "Ta", "Ta", "Ta", "Ta", "Ta", "Ta", "Ta", "Ta", "Ta", "Ta", "Ta", "Ta", "Ta", "Ta", "Ta", "Ta", "Ta", "Ta", "Ta", "Ta", "Ta", "Ta", "Ta", "Ta", "Ta", "Ta", "Ta", "Ta", "Ta", "Ta", "Ta"], "cell": [[9.348517, -0.0, 0.0], [0.0, 5.481054, 0.0], [0.0, 0.0, 28.438871]], "positions": [[5.85317, 3.288017, 21.998238], [8.190299, 1.697845, 22.157247], [5.85317, 0.303761, 23.309575], [8.190299, 4.204985, 23.75922], [5.85317, 2.772866, 24.645534], [8.190299, 1.244891, 25.220324], [5.85317, 5.255271, 26.006333], [8.190299, 3.755041, 26.669525], [5.85317, 2.259734, 27.398179], [8.190299, 0.774273, 28.089296], [1.178911, 4.753083, 0.368578], [3.51604, 3.267622, 1.059695], [1.178911, 1.772315, 1.788349], [3.51604, 0.272085, 2.45154], [1.178911, 4.282465, 3.23755], [3.51604, 2.75449, 3.81234], [1.178911, 1.322371, 4.698653], [3.51604, 5.223596, 5.148298], [1.178911, 3.829511, 6.300626], [3.51604, 2.239339, 6.459635], [5.85317, 0.54749, 20.679071], [3.51604, 4.438372, 20.520062], [5.85317, 3.044288, 19.367734], [3.51604, 1.464458, 18.918089], [5.85317, 0.032339, 18.031776], [3.51604, 3.985418, 17.456985], [5.85317, 2.514744, 16.670976], [3.51604, 1.014514, 16.007784], [5.85317, 5.000261, 15.27913], [3.51604, 3.5148, 14.588013], [5.85317, 2.012556, 13.86986], [3.51604, 0.527095, 13.178743], [5.85317, 4.512842, 12.450089], [3.51604, 3.012612, 11.786898], [5.85317, 1.541938, 11.000888], [3.51604, 5.495017, 10.426098], [5.85317, 4.062898, 9.539785], [3.51604, 2.483068, 9.09014], [5.85317, 1.088984, 7.937812], [3.51604, 4.979866, 7.778803], [1.178911, 3.288017, 21.998238], [3.51604, 1.697845, 22.157247], [1.178911, 0.303761, 23.309575], [3.51604, 4.204985, 23.75922], [1.178911, 2.772866, 24.645534], [3.51604, 1.244891, 25.220324], [1.178911, 5.255271, 26.006333], [3.51604, 3.755041, 26.669525], [1.178911, 2.259734, 27.398179], [3.51604, 0.774273, 28.089296], [5.85317, 4.753083, 0.368578], [8.190299, 3.267622, 1.059695], [5.85317, 1.772315, 1.788349], [8.190299, 0.272085, 2.45154], [5.85317, 4.282465, 3.23755], [8.190299, 2.75449, 3.81234], [5.85317, 1.322371, 4.698653], [8.190299, 5.223596, 5.148298], [5.85317, 3.829511, 6.300626], [8.190299, 2.239339, 6.459635], [1.178911, 0.54749, 20.679071], [8.190299, 4.438372, 20.520062], [1.178911, 3.044288, 19.367734], [8.190299, 1.464458, 18.918089], [1.178911, 0.032339, 18.031776], [8.190299, 3.985418, 17.456985], [1.178911, 2.514744, 16.670976], [8.190299, 1.014514, 16.007784], [1.178911, 5.000261, 15.27913], [8.190299, 3.5148, 14.588013], [1.178911, 2.012556, 13.86986], [8.190299, 0.527095, 13.178743], [1.178911, 4.512842, 12.450089], [8.190299, 3.012612, 11.786898], [1.178911, 1.541938, 11.000888], [8.190299, 5.495017, 10.426098], [1.178911, 4.062898, 9.539785], [8.190299, 2.483068, 9.09014], [1.178911, 1.088984, 7.937812], [8.190299, 4.979866, 7.778803]]}, "relaxed_by_dft_angstrom": {"symbols": ["Ta", "Ta", "Ta", "Ta", "Ta", "Ta", "Ta", "Ta", "Ta", "Ta", "Ta", "Ta", "Ta", "Ta", "Ta", "Ta", "Ta", "Ta", "Ta", "Ta", "Ta", "Ta", "Ta", "Ta", "Ta", "Ta", "Ta", "Ta", "Ta", "Ta", "Ta", "Ta", "Ta", "Ta", "Ta", "Ta", "Ta", "Ta", "Ta", "Ta", "Ta", "Ta", "Ta", "Ta", "Ta", "Ta", "Ta", "Ta", "Ta", "Ta", "Ta", "Ta", "Ta", "Ta", "Ta", "Ta", "Ta", "Ta", "Ta", "Ta", "Ta", "Ta", "Ta", "Ta", "Ta", "Ta", "Ta", "Ta", "Ta", "Ta", "Ta", "Ta", "Ta", "Ta", "Ta", "Ta", "Ta", "Ta", "Ta", "Ta"], "cell": [[9.348517, 0.0, 0.0], [0.0, 5.481054, 0.0], [0.0, 0.0, 28.438871]], "positions": [[5.85317, 3.276907, 22.007312], [8.190299, 1.690925, 22.125969], [5.85317, 0.286751, 23.280063], [8.190299, 4.209502, 23.778379], [5.85317, 2.76092, 24.634595], [8.190299, 1.24872, 25.24678], [5.85317, 5.25203, 25.992654], [8.190299, 3.761861, 26.69059], [5.85317, 2.259478, 27.392755], [8.190299, 0.776285, 28.102519], [1.178911, 4.751072, 0.355355], [3.51604, 3.267878, 1.065118], [1.178911, 1.765496, 1.767283], [3.51604, 0.275326, 2.46522], [1.178911, 4.278636, 3.211094], [3.51604, 2.766436, 3.823278], [1.178911, 1.317854, 4.679494], [3.51604, 5.240605, 5.17781], [1.178911, 3.836431, 6.331905], [3.51604, 2.250449, 6.450561], [5.85317, 0.53638, 20.669997], [3.51604, 4.431452, 20.55134], [5.85317, 3.027278, 19.397246], [3.51604, 1.468975, 18.89893], [5.85317, 0.020393, 18.042714], [3.51604, 3.989247, 17.430529], [5.85317, 2.511503, 16.684655], [3.51604, 1.021334, 15.986719], [5.85317, 5.000005, 15.284554], [3.51604, 3.516812, 14.57479], [5.85317, 2.010545, 13.883083], [3.51604, 0.527351, 13.17332], [5.85317, 4.506023, 12.471155], [3.51604, 3.015853, 11.773218], [5.85317, 1.538109, 11.027344], [3.51604, 5.506963, 10.41516], [5.85317, 4.058381, 9.558944], [3.51604, 2.500078, 9.060628], [5.85317, 1.095904, 7.906533], [3.51604, 4.990976, 7.787877], [1.178911, 3.276907, 22.007312], [3.51604, 1.690925, 22.125969], [1.178911, 0.286751, 23.280063], [3.51604, 4.209502, 23.778379], [1.178911, 2.76092, 24.634595], [3.51604, 1.24872, 25.24678], [1.178911, 5.25203, 25.992654], [3.51604, 3.761861, 26.69059], [1.178911, 2.259478, 27.392755], [3.51604, 0.776285, 28.102519], [5.85317, 4.751072, 0.355355], [8.190299, 3.267878, 1.065118], [5.85317, 1.765496, 1.767283], [8.190299, 0.275326, 2.46522], [5.85317, 4.278636, 3.211094], [8.190299, 2.766436, 3.823278], [5.85317, 1.317854, 4.679494], [8.190299, 5.240605, 5.17781], [5.85317, 3.836431, 6.331905], [8.190299, 2.250449, 6.450561], [1.178911, 0.53638, 20.669997], [8.190299, 4.431452, 20.55134], [1.178911, 3.027278, 19.397246], [8.190299, 1.468975, 18.89893], [1.178911, 0.020393, 18.042714], [8.190299, 3.989247, 17.430529], [1.178911, 2.511503, 16.684655], [8.190299, 1.021334, 15.986719], [1.178911, 5.000005, 15.284554], [8.190299, 3.516812, 14.57479], [1.178911, 2.010545, 13.883083], [8.190299, 0.527351, 13.17332], [1.178911, 4.506023, 12.471155], [8.190299, 3.015853, 11.773218], [1.178911, 1.538109, 11.027344], [8.190299, 5.506963, 10.41516], [1.178911, 4.058381, 9.558944], [8.190299, 2.500078, 9.060628], [1.178911, 1.095904, 7.906533], [8.190299, 4.990976, 7.787877]]}}, {"cell": "Σ11(332) tilt boundary with one Ir", "site": "in place of one Ta, 0.1 Å from site 1, with like sites only 3.05 Å apart, 12 neighbours at 2.60–3.23 Å and the next at 4.37", "energy_from_the_grain_eV": 0.126, "k_mesh": [4, 6, 1], "energy_eV": -797543.702802179, "stress_GPa": [[-0.7002, -0.0, -0.0], [-0.0, 0.5489, 0.2686], [-0.0, 0.2686, 1.3418]], "total_site_moment_bohr_magnetons": 0.0, "start_made_by": "relaxation in the learned potential PET-OMat", "start_angstrom": {"symbols": ["Ta", "Ta", "Ta", "Ta", "Ta", "Ta", "Ta", "Ta", "Ta", "Ta", "Ta", "Ta", "Ta", "Ta", "Ta", "Ta", "Ta", "Ta", "Ta", "Ta", "Ta", "Ta", "Ta", "Ta", "Ta", "Ta", "Ta", "Ta", "Ta", "Ta", "Ta", "Ta", "Ta", "Ta", "Ta", "Ta", "Ta", "Ta", "Ta", "Ta", "Ta", "Ta", "Ta", "Ta", "Ta", "Ta", "Ta", "Ta", "Ta", "Ta", "Ta", "Ta", "Ta", "Ta", "Ta", "Ta", "Ta", "Ta", "Ta", "Ir", "Ta", "Ta", "Ta", "Ta", "Ta", "Ta", "Ta", "Ta", "Ta", "Ta", "Ta", "Ta", "Ta", "Ta", "Ta", "Ta", "Ta", "Ta", "Ta", "Ta"], "cell": [[9.348517, 0.0, 0.0], [0.0, 5.481054, 0.0], [0.0, 0.0, 28.438871]], "positions": [[5.857293, 3.109278, 21.929697], [8.193999, 1.525461, 22.292172], [5.857262, 0.093548, 23.222758], [8.193999, 4.059263, 23.82373], [5.857559, 2.582255, 24.598239], [8.193999, 1.096462, 25.286303], [5.859195, 5.080655, 25.982567], [8.193999, 3.605801, 26.709192], [5.859542, 2.098133, 27.40164], [8.193999, 0.619918, 28.11978], [1.18004, 4.600091, 0.368391], [3.519741, 3.105187, 1.063147], [1.16823, 1.625119, 1.800173], [3.519741, 0.115484, 2.442662], [1.174576, 4.135036, 3.244904], [3.519741, 2.578534, 3.786869], [1.194914, 1.160628, 4.762071], [3.519741, 5.062485, 5.115891], [1.063213, 3.737885, 6.456646], [3.519741, 2.225916, 6.389915], [5.856484, 0.579281, 20.601831], [3.519741, 4.470902, 20.716007], [5.856506, 3.22468, 19.317753], [3.519741, 1.650173, 19.013917], [5.857339, 0.22336, 17.984479], [3.519741, 4.148673, 17.453085], [5.856551, 2.696994, 16.638793], [3.519741, 1.185119, 16.000106], [5.857998, 5.179733, 15.261043], [3.519741, 3.683247, 14.565752], [5.85782, 2.178477, 13.866374], [3.519741, 0.691867, 13.155376], [5.856658, 4.66593, 12.463862], [3.519741, 3.18168, 11.739853], [5.868359, 1.687821, 11.038036], [3.519741, 5.672921, 10.361609], [5.863702, 4.185299, 9.576902], [3.519741, 2.653042, 8.991663], [5.845508, 1.223024, 8.051804], [3.519741, 5.119456, 7.708311], [1.182188, 3.109278, 21.929697], [3.519741, 1.524656, 22.292251], [1.182219, 0.093548, 23.222758], [3.519741, 4.057834, 23.822448], [1.181922, 2.582255, 24.598239], [3.519741, 1.093996, 25.285063], [1.180286, 5.080655, 25.982567], [3.519741, 3.603357, 26.705129], [1.179939, 2.098133, 27.40164], [3.519741, 0.614576, 28.109596], [5.859441, 4.600091, 0.368391], [8.193999, 3.109466, 1.082444], [5.871252, 1.625119, 1.800173], [8.193999, 0.126628, 2.479039], [5.864905, 4.135036, 3.244904], [8.193999, 2.633515, 3.85531], [5.844567, 1.160628, 4.762071], [8.193999, 5.144423, 5.141578], [5.976268, 3.737885, 6.456646], [8.193999, 2.186906, 6.406685], [1.182997, 0.579281, 20.601831], [8.193999, 4.472241, 20.713665], [1.182975, 3.22468, 19.317753], [8.193999, 1.651485, 19.016104], [1.182142, 0.22336, 17.984479], [8.193999, 4.149024, 17.452155], [1.18293, 2.696994, 16.638793], [8.193999, 1.18694, 16.00122], [1.181484, 5.179733, 15.261043], [8.193999, 3.684361, 14.565868], [1.181661, 2.178477, 13.866374], [8.193999, 0.69441, 13.153651], [1.182823, 4.66593, 12.463862], [8.193999, 3.18221, 11.735973], [1.171122, 1.687821, 11.038036], [8.193999, 5.674729, 10.34686], [1.175779, 4.185299, 9.576902], [8.193999, 2.687462, 8.954826], [1.193974, 1.223024, 8.051804], [8.193999, 5.174129, 7.715543]]}, "relaxed_by_dft_angstrom": {"symbols": ["Ta", "Ta", "Ta", "Ta", "Ta", "Ta", "Ta", "Ta", "Ta", "Ta", "Ta", "Ta", "Ta", "Ta", "Ta", "Ta", "Ta", "Ta", "Ta", "Ta", "Ta", "Ta", "Ta", "Ta", "Ta", "Ta", "Ta", "Ta", "Ta", "Ta", "Ta", "Ta", "Ta", "Ta", "Ta", "Ta", "Ta", "Ta", "Ta", "Ta", "Ta", "Ta", "Ta", "Ta", "Ta", "Ta", "Ta", "Ta", "Ta", "Ta", "Ta", "Ta", "Ta", "Ta", "Ta", "Ta", "Ta", "Ta", "Ta", "Ir", "Ta", "Ta", "Ta", "Ta", "Ta", "Ta", "Ta", "Ta", "Ta", "Ta", "Ta", "Ta", "Ta", "Ta", "Ta", "Ta", "Ta", "Ta", "Ta", "Ta"], "cell": [[9.348517, 0.0, 0.0], [0.0, 5.481054, 0.0], [0.0, 0.0, 28.438871]], "positions": [[5.857342, 3.084462, 21.889849], [8.193999, 1.51992, 22.346168], [5.856262, 0.087113, 23.233739], [8.193999, 4.050537, 23.837599], [5.856047, 2.58493, 24.594066], [8.193999, 1.099338, 25.281892], [5.858008, 5.082993, 25.99415], [8.193999, 3.606147, 26.701418], [5.858137, 2.106652, 27.399814], [8.193999, 0.623534, 28.106538], [1.179447, 4.605787, 0.374151], [3.519741, 3.115661, 1.078519], [1.175179, 1.631318, 1.813676], [3.519741, 0.124622, 2.454441], [1.173817, 4.128751, 3.274104], [3.519741, 2.576145, 3.803567], [1.179585, 1.161926, 4.798323], [3.519741, 5.071836, 5.089428], [1.064102, 3.743022, 6.426501], [3.519741, 2.250151, 6.396365], [5.857122, 0.563575, 20.605108], [3.519741, 4.456998, 20.679932], [5.856665, 3.241188, 19.275202], [3.519741, 1.651873, 19.070188], [5.855018, 0.230922, 17.99094], [3.519741, 4.155556, 17.453317], [5.855845, 2.697993, 16.630564], [3.519741, 1.190132, 15.993516], [5.856724, 5.180958, 15.260628], [3.519741, 3.691874, 14.554403], [5.85588, 2.188051, 13.854001], [3.519741, 0.698733, 13.140035], [5.858183, 4.678016, 12.449104], [3.519741, 3.188496, 11.734133], [5.863407, 1.69409, 11.018347], [3.519741, 5.673532, 10.349324], [5.864279, 4.184827, 9.559212], [3.519741, 2.643464, 8.992458], [5.853974, 1.206867, 8.072463], [3.519741, 5.126686, 7.689773], [1.18214, 3.084462, 21.889849], [3.519741, 1.52059, 22.350959], [1.18322, 0.087113, 23.233739], [3.519741, 4.053763, 23.837734], [1.183434, 2.58493, 24.594066], [3.519741, 1.100395, 25.286086], [1.181473, 5.082993, 25.99415], [3.519741, 3.606663, 26.704123], [1.181344, 2.106652, 27.399814], [3.519741, 0.621368, 28.116272], [5.860035, 4.605787, 0.374151], [8.193999, 3.110695, 1.086097], [5.864303, 1.631318, 1.813676], [8.193999, 0.131753, 2.473909], [5.865664, 4.128751, 3.274104], [8.193999, 2.613378, 3.853055], [5.859896, 1.161926, 4.798323], [8.193999, 5.096728, 5.102635], [5.975379, 3.743022, 6.426501], [8.193999, 2.188091, 6.418498], [1.182359, 0.563575, 20.605108], [8.193999, 4.456482, 20.682114], [1.182816, 3.241188, 19.275202], [8.193999, 1.651876, 19.07492], [1.184463, 0.230922, 17.99094], [8.193999, 4.153624, 17.45579], [1.183636, 2.697993, 16.630564], [8.193999, 1.188418, 16.000135], [1.182758, 5.180958, 15.260628], [8.193999, 3.691031, 14.560648], [1.183601, 2.188051, 13.854001], [8.193999, 0.700983, 13.157896], [1.181298, 4.678016, 12.449104], [8.193999, 3.18136, 11.739885], [1.176074, 1.69409, 11.018347], [8.193999, 5.671281, 10.346372], [1.175202, 4.184827, 9.559212], [8.193999, 2.670824, 8.972493], [1.185507, 1.206867, 8.072463], [8.193999, 5.146973, 7.706153]]}}, {"cell": "Σ11(332) tilt boundary with one Ir", "site": "in place of one Ta, 0.3 Å from site 8, 14 neighbours at 2.80–3.34 Å and the next at 4.59", "energy_from_the_grain_eV": 0.174, "k_mesh": [4, 6, 1], "energy_eV": -797543.6563795985, "stress_GPa": [[-0.3911, -0.0, -0.0], [-0.0, 0.5889, 0.1647], [-0.0, 0.1647, 1.2656]], "total_site_moment_bohr_magnetons": 0.0, "start_made_by": "relaxation in the learned potential PET-OMat", "start_angstrom": {"symbols": ["Ta", "Ta", "Ta", "Ta", "Ta", "Ta", "Ta", "Ta", "Ta", "Ta", "Ta", "Ta", "Ir", "Ta", "Ta", "Ta", "Ta", "Ta", "Ta", "Ta", "Ta", "Ta", "Ta", "Ta", "Ta", "Ta", "Ta", "Ta", "Ta", "Ta", "Ta", "Ta", "Ta", "Ta", "Ta", "Ta", "Ta", "Ta", "Ta", "Ta", "Ta", "Ta", "Ta", "Ta", "Ta", "Ta", "Ta", "Ta", "Ta", "Ta", "Ta", "Ta", "Ta", "Ta", "Ta", "Ta", "Ta", "Ta", "Ta", "Ta", "Ta", "Ta", "Ta", "Ta", "Ta", "Ta", "Ta", "Ta", "Ta", "Ta", "Ta", "Ta", "Ta", "Ta", "Ta", "Ta", "Ta", "Ta", "Ta", "Ta"], "cell": [[9.348517, 0.0, 0.0], [0.0, 5.481054, 0.0], [0.0, 0.0, 28.438871]], "positions": [[5.856872, 3.304682, 22.111388], [8.195173, 1.714062, 21.973729], [5.856872, 0.512776, 23.395212], [8.19459, 4.426866, 23.671065], [5.856872, 3.006945, 24.727373], [8.202536, 1.459288, 25.260225], [5.856872, 5.491334, 26.060154], [8.202955, 3.988446, 26.712915], [5.856872, 2.513076, 27.4479], [8.181906, 1.006301, 28.116138], [1.182613, 5.054505, 0.394149], [3.488038, 3.511935, 1.096375], [1.182613, 2.026586, 1.77596], [3.485464, 0.556332, 2.484158], [1.182613, 4.483274, 3.160763], [3.527757, 3.061806, 3.889137], [1.182613, 1.554939, 4.57628], [3.508513, 5.553078, 5.25811], [1.182613, 4.105977, 6.086376], [3.508534, 2.54091, 6.568406], [5.856872, 0.324327, 20.784747], [3.519786, 4.216294, 20.39696], [5.856872, 2.775015, 19.487818], [3.51989, 1.256555, 18.877761], [5.856872, -0.230091, 18.110061], [3.519558, 3.759431, 17.413508], [5.856872, 2.254038, 16.721624], [3.519451, 0.773894, 15.995328], [5.856872, 4.740881, 15.30183], [3.519164, 3.253433, 14.591078], [5.856872, 1.751517, 13.886334], [3.518993, 0.247717, 13.209055], [5.856872, 4.253032, 12.436669], [3.519851, 2.721772, 11.843425], [5.856872, 1.289807, 10.969222], [3.521409, 5.189879, 10.515386], [5.856872, 3.802351, 9.323407], [3.517768, 2.225401, 9.186725], [5.856872, 1.128143, 7.625895], [3.515835, 5.028048, 7.905422], [1.182613, 3.307144, 22.107993], [3.518571, 1.714062, 21.973729], [1.182613, 0.513911, 23.395399], [3.519153, 4.426866, 23.671065], [1.182613, 3.00561, 24.727138], [3.511208, 1.459288, 25.260225], [1.182613, 5.485314, 26.077891], [3.510788, 3.988446, 26.712915], [1.182613, 2.508806, 27.472021], [3.531837, 1.006301, 28.116138], [5.856872, 5.001847, 0.393615], [8.225705, 3.511935, 1.096375], [5.856872, 2.018909, 1.776194], [8.228279, 0.556332, 2.484158], [5.856872, 4.527145, 3.167816], [8.185986, 3.061806, 3.889137], [5.856872, 1.554591, 4.605282], [8.205231, 5.553078, 5.25811], [5.856872, 4.099502, 6.132204], [8.205209, 2.54091, 6.568406], [1.182613, 0.325455, 20.782187], [8.193958, 4.216294, 20.39696], [1.182613, 2.775757, 19.48549], [8.193853, 1.256555, 18.877761], [1.182613, -0.229305, 18.108672], [8.194185, 3.759431, 17.413508], [1.182613, 2.254465, 16.720047], [8.194293, 0.773894, 15.995328], [1.182613, 4.741187, 15.299104], [8.19458, 3.253433, 14.591078], [1.182613, 1.751756, 13.882089], [8.19475, 0.247717, 13.209055], [1.182613, 4.252137, 12.431407], [8.193893, 2.721772, 11.843425], [1.182613, 1.284693, 10.955543], [8.192334, 5.189879, 10.515386], [1.182613, 3.796812, 9.29225], [8.195975, 2.225401, 9.186725], [1.182613, 1.136551, 7.581337], [8.197908, 5.028048, 7.905422]]}, "relaxed_by_dft_angstrom": {"symbols": ["Ta", "Ta", "Ta", "Ta", "Ta", "Ta", "Ta", "Ta", "Ta", "Ta", "Ta", "Ta", "Ir", "Ta", "Ta", "Ta", "Ta", "Ta", "Ta", "Ta", "Ta", "Ta", "Ta", "Ta", "Ta", "Ta", "Ta", "Ta", "Ta", "Ta", "Ta", "Ta", "Ta", "Ta", "Ta", "Ta", "Ta", "Ta", "Ta", "Ta", "Ta", "Ta", "Ta", "Ta", "Ta", "Ta", "Ta", "Ta", "Ta", "Ta", "Ta", "Ta", "Ta", "Ta", "Ta", "Ta", "Ta", "Ta", "Ta", "Ta", "Ta", "Ta", "Ta", "Ta", "Ta", "Ta", "Ta", "Ta", "Ta", "Ta", "Ta", "Ta", "Ta", "Ta", "Ta", "Ta", "Ta", "Ta", "Ta", "Ta"], "cell": [[9.348517, 0.0, 0.0], [0.0, 5.481054, 0.0], [0.0, 0.0, 28.438871]], "positions": [[5.856872, 3.29179, 22.100282], [8.196025, 1.702356, 22.008107], [5.856872, 0.535843, 23.433752], [8.194585, 4.432443, 23.596419], [5.856872, 3.018854, 24.712106], [8.198093, 1.475149, 25.243049], [5.856872, 5.488433, 26.059922], [8.203249, 3.989122, 26.712648], [5.856872, 2.502717, 27.439542], [8.178459, 1.004485, 28.121231], [1.182613, 5.044739, 0.398039], [3.490475, 3.503324, 1.103657], [1.182613, 2.024058, 1.799962], [3.493078, 0.538589, 2.479273], [1.182613, 4.466348, 3.174924], [3.530668, 3.031543, 3.890229], [1.182613, 1.535235, 4.580003], [3.505221, 5.52297, 5.232764], [1.182613, 4.068201, 6.04437], [3.513937, 2.524508, 6.591813], [5.856872, 0.303173, 20.824908], [3.518723, 4.21505, 20.341917], [5.856872, 2.77003, 19.473447], [3.519772, 1.251196, 18.864883], [5.856872, -0.225939, 18.112532], [3.519441, 3.761699, 17.416125], [5.856872, 2.259407, 16.711316], [3.51898, 0.774666, 16.001845], [5.856872, 4.749911, 15.307669], [3.519308, 3.265526, 14.596917], [5.856872, 1.76333, 13.893809], [3.518319, 0.271221, 13.196602], [5.856872, 4.275868, 12.444032], [3.518118, 2.756806, 11.835882], [5.856872, 1.315714, 10.973009], [3.526697, 5.225306, 10.485673], [5.856872, 3.825286, 9.29706], [3.511376, 2.236373, 9.205717], [5.856872, 1.094415, 7.740657], [3.511267, 5.003616, 7.874475], [1.182613, 3.28583, 22.104946], [3.517719, 1.702356, 22.008107], [1.182613, 0.537371, 23.442874], [3.519158, 4.432443, 23.596419], [1.182613, 3.026286, 24.721645], [3.515651, 1.475149, 25.243049], [1.182613, 5.504136, 26.090051], [3.510494, 3.989122, 26.712648], [1.182613, 2.513588, 27.468685], [3.535285, 1.004485, 28.121231], [5.856872, 4.992206, 0.398383], [8.223268, 3.503324, 1.103657], [5.856872, 2.0128, 1.788003], [8.220666, 0.538589, 2.479273], [5.856872, 4.514062, 3.185411], [8.183075, 3.031543, 3.890229], [5.856872, 1.544543, 4.612981], [8.208523, 5.52297, 5.232764], [5.856872, 4.071853, 6.09998], [8.199806, 2.524508, 6.591813], [1.182613, 0.297025, 20.828151], [8.195021, 4.21505, 20.341917], [1.182613, 2.768281, 19.475315], [8.193971, 1.251196, 18.864883], [1.182613, -0.226497, 18.11518], [8.194302, 3.761699, 17.416125], [1.182613, 2.259413, 16.712901], [8.194764, 0.774666, 16.001845], [1.182613, 4.749435, 15.305882], [8.194435, 3.265526, 14.596917], [1.182613, 1.763652, 13.889826], [8.195424, 0.271221, 13.196602], [1.182613, 4.275939, 12.441065], [8.195625, 2.756806, 11.835882], [1.182613, 1.312193, 10.958719], [8.187047, 5.225306, 10.485673], [1.182613, 3.830409, 9.289648], [8.202367, 2.236373, 9.205717], [1.182613, 1.126461, 7.657216], [8.202476, 5.003616, 7.874475]]}}, {"cell": "clean Σ5(310) tilt boundary", "k_mesh": [3, 3, 2], "energy_eV": -1073966.1591123475, "stress_GPa": [[4.445, -0.6152, -0.0], [-0.6152, 2.4712, -0.0], [-0.0, -0.0, -0.3537]], "total_site_moment_bohr_magnetons": 0.0, "start_made_by": "relaxation in the learned potential PET-OMat", "start_angstrom": {"symbols": ["Ta", "Ta", "Ta", "Ta", "Ta", "Ta", "Ta", "Ta", "Ta", "Ta", "Ta", "Ta", "Ta", "Ta", "Ta", "Ta", "Ta", "Ta", "Ta", "Ta", "Ta", "Ta", "Ta", "Ta", "Ta", "Ta", "Ta", "Ta", "Ta", "Ta", "Ta", "Ta", "Ta", "Ta", "Ta", "Ta", "Ta", "Ta", "Ta", "Ta", "Ta", "Ta", "Ta", "Ta", "Ta", "Ta", "Ta", "Ta", "Ta", "Ta", "Ta", "Ta", "Ta", "Ta", "Ta", "Ta", "Ta", "Ta", "Ta", "Ta", "Ta", "Ta", "Ta", "Ta", "Ta", "Ta", "Ta", "Ta", "Ta", "Ta", "Ta", "Ta", "Ta", "Ta", "Ta", "Ta", "Ta", "Ta", "Ta", "Ta", "Ta", "Ta", "Ta", "Ta", "Ta", "Ta", "Ta", "Ta", "Ta", "Ta", "Ta", "Ta", "Ta", "Ta", "Ta", "Ta", "Ta", "Ta", "Ta", "Ta", "Ta", "Ta", "Ta", "Ta", "Ta", "Ta", "Ta", "Ta"], "cell": [[9.9156, 0.0, 0.0], [0.0, 10.45196, 0.0], [0.0, 0.0, 19.384134]], "positions": [[1.905677, 3.169323, 15.113275], [3.270764, 1.072866, 16.340495], [3.306898, 4.195458, 17.277204], [1.675744, 2.128927, 18.342843], [9.922451, 0.007897, 19.390489], [3.295758, 3.112848, 1.054], [1.664604, 1.046316, 2.11964], [1.700738, 4.168909, 3.056348], [3.065825, 2.072451, 4.283569], [1.079377, 0.556333, 13.975636], [4.097064, 3.685856, 12.748415], [2.480598, 1.582468, 11.811707], [2.502044, 4.741917, 10.746067], [0.833151, 2.620887, 9.698422], [2.469458, 0.499858, 8.650776], [2.490904, 3.659306, 7.585136], [0.874438, 1.555919, 6.648428], [3.892125, 4.685441, 5.421208], [3.558277, 8.395303, 15.113275], [4.923364, 6.298846, 16.340495], [4.959498, 9.421438, 17.277204], [3.328344, 7.354907, 18.342843], [1.659451, 5.233877, 19.390489], [4.948358, 8.338828, 1.054], [3.317204, 6.272296, 2.11964], [3.353338, 9.394889, 3.056348], [4.718425, 7.298431, 4.283569], [2.731977, 5.782313, 13.975636], [5.749664, 8.911836, 12.748415], [4.133198, 6.808448, 11.811707], [4.154644, 9.967897, 10.746067], [2.485751, 7.846867, 9.698422], [4.122058, 5.725838, 8.650776], [4.143504, 8.885286, 7.585136], [2.527038, 6.781899, 6.648428], [5.544725, 9.911421, 5.421208], [5.210877, 3.169323, 15.113275], [6.575964, 1.072866, 16.340495], [6.612098, 4.195458, 17.277204], [4.980944, 2.128927, 18.342843], [3.312051, 0.007897, 19.390489], [6.600958, 3.112848, 1.054], [4.969804, 1.046316, 2.11964], [5.005938, 4.168909, 3.056348], [6.371025, 2.072451, 4.283569], [4.384577, 0.556333, 13.975636], [7.402264, 3.685856, 12.748415], [5.785798, 1.582468, 11.811707], [5.807244, 4.741917, 10.746067], [4.138351, 2.620887, 9.698422], [5.774658, 0.499858, 8.650776], [5.796104, 3.659306, 7.585136], [4.179638, 1.555919, 6.648428], [7.197325, 4.685441, 5.421208], [6.863477, 8.395303, 15.113275], [8.228564, 6.298846, 16.340495], [8.264698, 9.421438, 17.277204], [6.633544, 7.354907, 18.342843], [4.964651, 5.233877, 19.390489], [8.253558, 8.338828, 1.054], [6.622404, 6.272296, 2.11964], [6.658538, 9.394889, 3.056348], [8.023625, 7.298431, 4.283569], [6.037177, 5.782313, 13.975636], [9.054864, 8.911836, 12.748415], [7.438398, 6.808448, 11.811707], [7.459844, 9.967897, 10.746067], [5.790951, 7.846867, 9.698422], [7.427258, 5.725838, 8.650776], [7.448704, 8.885286, 7.585136], [5.832238, 6.781899, 6.648428], [8.849925, 9.911421, 5.421208], [8.516077, 3.169323, 15.113275], [9.881164, 1.072866, 16.340495], [9.917298, 4.195458, 17.277204], [8.286144, 2.128927, 18.342843], [6.617251, 0.007897, 19.390489], [9.906158, 3.112848, 1.054], [8.275004, 1.046316, 2.11964], [8.311138, 4.168909, 3.056348], [9.676225, 2.072451, 4.283569], [7.689777, 0.556333, 13.975636], [0.791864, 3.685856, 12.748415], [9.090998, 1.582468, 11.811707], [9.112444, 4.741917, 10.746067], [7.443551, 2.620887, 9.698422], [9.079858, 0.499858, 8.650776], [9.101304, 3.659306, 7.585136], [7.484838, 1.555919, 6.648428], [0.586925, 4.685441, 5.421208], [0.253077, 8.395303, 15.113275], [1.618164, 6.298846, 16.340495], [1.654298, 9.421438, 17.277204], [0.023144, 7.354907, 18.342843], [8.269851, 5.233877, 19.390489], [1.643158, 8.338828, 1.054], [9.927604, 6.272296, 2.11964], [0.048138, 9.394889, 3.056348], [1.413225, 7.298431, 4.283569], [9.342377, 5.782313, 13.975636], [2.444464, 8.911836, 12.748415], [0.827998, 6.808448, 11.811707], [0.849444, 9.967897, 10.746067], [9.096151, 7.846867, 9.698422], [0.816858, 5.725838, 8.650776], [0.838304, 8.885286, 7.585136], [9.137438, 6.781899, 6.648428], [2.239525, 9.911421, 5.421208]]}, "relaxed_by_dft_angstrom": {"symbols": ["Ta", "Ta", "Ta", "Ta", "Ta", "Ta", "Ta", "Ta", "Ta", "Ta", "Ta", "Ta", "Ta", "Ta", "Ta", "Ta", "Ta", "Ta", "Ta", "Ta", "Ta", "Ta", "Ta", "Ta", "Ta", "Ta", "Ta", "Ta", "Ta", "Ta", "Ta", "Ta", "Ta", "Ta", "Ta", "Ta", "Ta", "Ta", "Ta", "Ta", "Ta", "Ta", "Ta", "Ta", "Ta", "Ta", "Ta", "Ta", "Ta", "Ta", "Ta", "Ta", "Ta", "Ta", "Ta", "Ta", "Ta", "Ta", "Ta", "Ta", "Ta", "Ta", "Ta", "Ta", "Ta", "Ta", "Ta", "Ta", "Ta", "Ta", "Ta", "Ta", "Ta", "Ta", "Ta", "Ta", "Ta", "Ta", "Ta", "Ta", "Ta", "Ta", "Ta", "Ta", "Ta", "Ta", "Ta", "Ta", "Ta", "Ta", "Ta", "Ta", "Ta", "Ta", "Ta", "Ta", "Ta", "Ta", "Ta", "Ta", "Ta", "Ta", "Ta", "Ta", "Ta", "Ta", "Ta", "Ta"], "cell": [[9.9156, 0.0, 0.0], [0.0, 10.45196, 0.0], [0.0, 0.0, 19.384134]], "positions": [[1.894236, 3.07881, 15.076923], [3.283706, 1.064273, 16.367725], [3.313852, 4.16955, 17.258926], [1.668382, 2.124021, 18.364263], [9.922451, 0.007897, 19.390489], [3.30312, 3.117753, 1.03258], [1.65765, 1.072225, 2.137918], [1.687796, 4.177501, 3.029118], [3.077266, 2.162964, 4.31992], [1.067936, 0.46582, 14.011987], [4.110006, 3.677263, 12.721185], [2.487552, 1.55656, 11.829985], [2.494682, 4.737011, 10.724647], [0.833151, 2.620887, 9.698422], [2.47682, 0.504763, 8.672196], [2.48395, 3.685215, 7.566859], [0.861496, 1.564511, 6.675658], [3.903566, 4.775954, 5.384856], [3.546836, 8.30479, 15.076923], [4.936306, 6.290253, 16.367725], [4.966452, 9.39553, 17.258926], [3.320982, 7.350001, 18.364263], [1.659451, 5.233877, 19.390489], [4.95572, 8.343733, 1.03258], [3.31025, 6.298205, 2.137918], [3.340396, 9.403481, 3.029118], [4.729866, 7.388944, 4.31992], [2.720536, 5.6918, 14.011987], [5.762606, 8.903243, 12.721185], [4.140152, 6.78254, 11.829985], [4.147282, 9.962991, 10.724647], [2.485751, 7.846867, 9.698422], [4.12942, 5.730743, 8.672196], [4.13655, 8.911195, 7.566859], [2.514096, 6.790491, 6.675658], [5.556166, 10.001934, 5.384856], [5.199436, 3.07881, 15.076923], [6.588906, 1.064273, 16.367725], [6.619052, 4.16955, 17.258926], [4.973582, 2.124021, 18.364263], [3.312051, 0.007897, 19.390489], [6.60832, 3.117753, 1.03258], [4.96285, 1.072225, 2.137918], [4.992996, 4.177501, 3.029118], [6.382466, 2.162964, 4.31992], [4.373136, 0.46582, 14.011987], [7.415206, 3.677263, 12.721185], [5.792752, 1.55656, 11.829985], [5.799882, 4.737011, 10.724647], [4.138351, 2.620887, 9.698422], [5.78202, 0.504763, 8.672196], [5.78915, 3.685215, 7.566859], [4.166696, 1.564511, 6.675658], [7.208766, 4.775954, 5.384856], [6.852036, 8.30479, 15.076923], [8.241506, 6.290253, 16.367725], [8.271652, 9.39553, 17.258926], [6.626182, 7.350001, 18.364263], [4.964651, 5.233877, 19.390489], [8.26092, 8.343733, 1.03258], [6.61545, 6.298205, 2.137918], [6.645596, 9.403481, 3.029118], [8.035066, 7.388944, 4.31992], [6.025736, 5.6918, 14.011987], [9.067806, 8.903243, 12.721185], [7.445352, 6.78254, 11.829985], [7.452482, 9.962991, 10.724647], [5.790951, 7.846867, 9.698422], [7.43462, 5.730743, 8.672196], [7.44175, 8.911195, 7.566859], [5.819296, 6.790491, 6.675658], [8.861366, 10.001934, 5.384856], [8.504636, 3.07881, 15.076923], [9.894106, 1.064273, 16.367725], [9.924252, 4.16955, 17.258926], [8.278782, 2.124021, 18.364263], [6.617251, 0.007897, 19.390489], [9.91352, 3.117753, 1.03258], [8.26805, 1.072225, 2.137918], [8.298196, 4.177501, 3.029118], [9.687666, 2.162964, 4.31992], [7.678336, 0.46582, 14.011987], [0.804806, 3.677263, 12.721185], [9.097952, 1.55656, 11.829985], [9.105082, 4.737011, 10.724647], [7.443551, 2.620887, 9.698422], [9.08722, 0.504763, 8.672196], [9.09435, 3.685215, 7.566859], [7.471896, 1.564511, 6.675658], [0.598366, 4.775954, 5.384856], [0.241636, 8.30479, 15.076923], [1.631106, 6.290253, 16.367725], [1.661252, 9.39553, 17.258926], [0.015782, 7.350001, 18.364263], [8.269851, 5.233877, 19.390489], [1.65052, 8.343733, 1.03258], [9.92065, 6.298205, 2.137918], [0.035196, 9.403481, 3.029118], [1.424666, 7.388944, 4.31992], [9.330936, 5.6918, 14.011987], [2.457406, 8.903243, 12.721185], [0.834952, 6.78254, 11.829985], [0.842082, 9.962991, 10.724647], [9.096151, 7.846867, 9.698422], [0.82422, 5.730743, 8.672196], [0.83135, 8.911195, 7.566859], [9.124496, 6.790491, 6.675658], [2.250966, 10.001934, 5.384856]]}}, {"cell": "Σ5(310) tilt boundary with one Ir", "site": "in place of one Ta, 0.1 Å from site 2, 13 neighbours at 2.61–3.45 Å and the next at 4.48", "energy_from_the_grain_eV": -0.021, "k_mesh": [3, 3, 2], "energy_eV": -1075972.6360426005, "stress_GPa": [[4.5018, -0.5032, -0.0249], [-0.5032, 2.713, 0.0271], [-0.0249, 0.0271, 0.1471]], "total_site_moment_bohr_magnetons": 0.0, "start_made_by": "relaxation in the learned potential PET-OMat", "start_angstrom": {"symbols": ["Ta", "Ta", "Ta", "Ta", "Ta", "Ta", "Ta", "Ta", "Ta", "Ta", "Ta", "Ta", "Ta", "Ta", "Ta", "Ta", "Ir", "Ta", "Ta", "Ta", "Ta", "Ta", "Ta", "Ta", "Ta", "Ta", "Ta", "Ta", "Ta", "Ta", "Ta", "Ta", "Ta", "Ta", "Ta", "Ta", "Ta", "Ta", "Ta", "Ta", "Ta", "Ta", "Ta", "Ta", "Ta", "Ta", "Ta", "Ta", "Ta", "Ta", "Ta", "Ta", "Ta", "Ta", "Ta", "Ta", "Ta", "Ta", "Ta", "Ta", "Ta", "Ta", "Ta", "Ta", "Ta", "Ta", "Ta", "Ta", "Ta", "Ta", "Ta", "Ta", "Ta", "Ta", "Ta", "Ta", "Ta", "Ta", "Ta", "Ta", "Ta", "Ta", "Ta", "Ta", "Ta", "Ta", "Ta", "Ta", "Ta", "Ta", "Ta", "Ta", "Ta", "Ta", "Ta", "Ta", "Ta", "Ta", "Ta", "Ta", "Ta", "Ta", "Ta", "Ta", "Ta", "Ta", "Ta", "Ta"], "cell": [[9.9156, 0.0, 0.0], [0.0, 10.45196, 0.0], [0.0, 0.0, 19.384134]], "positions": [[1.895083, 3.088067, 15.079082], [3.285561, 1.069877, 16.371818], [3.315781, 4.171611, 17.266903], [1.668911, 2.126303, 18.374454], [9.92074, 0.008568, 19.397305], [3.308325, 3.1246, 1.03251], [1.678025, 1.066512, 2.160274], [1.684631, 4.195541, 3.019036], [3.030804, 2.23615, 4.341463], [1.070193, 0.468357, 14.016077], [4.109576, 3.679041, 12.719712], [2.494696, 1.548557, 11.825343], [2.493971, 4.730802, 10.710747], [0.83146, 2.633662, 9.744608], [2.483717, 0.504247, 8.676858], [2.447103, 3.625094, 7.531552], [0.82441, 1.603406, 6.784978], [3.946537, 4.771844, 5.413302], [3.545674, 8.312895, 15.084918], [4.939933, 6.294245, 16.373588], [4.966619, 9.400289, 17.269254], [3.322624, 7.356924, 18.376354], [1.65821, 5.242077, 19.405997], [4.943526, 8.351435, 1.051867], [3.307341, 6.319865, 2.150438], [3.35238, 9.398706, 3.098418], [4.808054, 7.364534, 4.295509], [2.718933, 5.702749, 14.01482], [5.761316, 8.898973, 12.723153], [4.137073, 6.778276, 11.818305], [4.150088, 9.959358, 10.719636], [2.486951, 7.856351, 9.686368], [4.115179, 5.722965, 8.661121], [4.106409, 8.926061, 7.543645], [2.505722, 6.772307, 6.660887], [5.642712, 9.984549, 5.412622], [5.204666, 3.083142, 15.077399], [6.590145, 1.067724, 16.372974], [6.62141, 4.17231, 17.264982], [4.975162, 2.125739, 18.371622], [3.312416, 0.012721, 19.400324], [6.617567, 3.118188, 1.04999], [4.949595, 1.076183, 2.155294], [4.992088, 4.191401, 3.026197], [6.368777, 2.186904, 4.331102], [4.373258, 0.470115, 14.013789], [7.414301, 3.675417, 12.722676], [5.793381, 1.553526, 11.830984], [5.79554, 4.733083, 10.723488], [4.129092, 2.612829, 9.69109], [5.786378, 0.499877, 8.661467], [5.786489, 3.662408, 7.56088], [4.173695, 1.533139, 6.656715], [7.179267, 4.808225, 5.394566], [6.849763, 8.310318, 15.082323], [8.244926, 6.294101, 16.369038], [8.272772, 9.397192, 17.263797], [6.628339, 7.351367, 18.368701], [4.968167, 5.237699, 19.395707], [8.260819, 8.342648, 1.029425], [6.638247, 6.286499, 2.135044], [6.644587, 9.41258, 3.018992], [8.022408, 7.400077, 4.327713], [6.026268, 5.696358, 14.01364], [9.066765, 8.898775, 12.725156], [7.446662, 6.779889, 11.825342], [7.452518, 9.960213, 10.727166], [5.785579, 7.844952, 9.698095], [7.432468, 5.721494, 8.673886], [7.456008, 8.907149, 7.582036], [5.809932, 6.802306, 6.69332], [8.87899, 9.957324, 5.399902], [8.507992, 3.083292, 15.081473], [9.897502, 1.068214, 16.374779], [9.924972, 4.174118, 17.267414], [8.279926, 2.12676, 18.374596], [6.616372, 0.012642, 19.404286], [9.907678, 3.11329, 1.05184], [8.260428, 1.087401, 2.154255], [8.322596, 4.139442, 3.07481], [9.847383, 2.094685, 4.373571], [7.677787, 0.469938, 14.012012], [0.806007, 3.674603, 12.718893], [9.096538, 1.550741, 11.825765], [9.098908, 4.732233, 10.717202], [7.445603, 2.61875, 9.694314], [9.10848, 0.521315, 8.653493], [9.0846, 3.678543, 7.562229], [7.481578, 1.56291, 6.657383], [0.604754, 4.775345, 5.37235], [0.250861, 8.306449, 15.078703], [1.634947, 6.294108, 16.377478], [1.662037, 9.400205, 17.268927], [0.017822, 7.354535, 18.374245], [8.274228, 5.234509, 19.400528], [1.663345, 8.354165, 1.055327], [9.913499, 6.302882, 2.158648], [0.022484, 9.441506, 3.033944], [1.389933, 7.471928, 4.341695], [9.342214, 5.692702, 14.016747], [2.45658, 8.89681, 12.72398], [0.833607, 6.780806, 11.820697], [0.843046, 9.966107, 10.719656], [9.097415, 7.855145, 9.696902], [0.824235, 5.70435, 8.660405], [0.844421, 8.889543, 7.569834], [9.127513, 6.776776, 6.676037], [2.104975, 10.165708, 5.413477]]}, "relaxed_by_dft_angstrom": {"symbols": ["Ta", "Ta", "Ta", "Ta", "Ta", "Ta", "Ta", "Ta", "Ta", "Ta", "Ta", "Ta", "Ta", "Ta", "Ta", "Ta", "Ir", "Ta", "Ta", "Ta", "Ta", "Ta", "Ta", "Ta", "Ta", "Ta", "Ta", "Ta", "Ta", "Ta", "Ta", "Ta", "Ta", "Ta", "Ta", "Ta", "Ta", "Ta", "Ta", "Ta", "Ta", "Ta", "Ta", "Ta", "Ta", "Ta", "Ta", "Ta", "Ta", "Ta", "Ta", "Ta", "Ta", "Ta", "Ta", "Ta", "Ta", "Ta", "Ta", "Ta", "Ta", "Ta", "Ta", "Ta", "Ta", "Ta", "Ta", "Ta", "Ta", "Ta", "Ta", "Ta", "Ta", "Ta", "Ta", "Ta", "Ta", "Ta", "Ta", "Ta", "Ta", "Ta", "Ta", "Ta", "Ta", "Ta", "Ta", "Ta", "Ta", "Ta", "Ta", "Ta", "Ta", "Ta", "Ta", "Ta", "Ta", "Ta", "Ta", "Ta", "Ta", "Ta", "Ta", "Ta", "Ta", "Ta", "Ta", "Ta"], "cell": [[9.9156, 0.0, 0.0], [0.0, 10.45196, 0.0], [0.0, 0.0, 19.384134]], "positions": [[1.765807, 3.165812, 15.125383], [3.2557, 1.089765, 16.314713], [3.31943, 4.165384, 17.265997], [1.685559, 2.13383, 18.365318], [9.934923, 0.01087, 19.396526], [3.304049, 3.123271, 1.030559], [1.698911, 1.057502, 2.141155], [1.689611, 4.192589, 3.033437], [3.068526, 2.18443, 4.297506], [0.957804, 0.520341, 13.992934], [4.09523, 3.69086, 12.734892], [2.516141, 1.535114, 11.846482], [2.500353, 4.729325, 10.708028], [0.834056, 2.636334, 9.744371], [2.47932, 0.50388, 8.668451], [2.449404, 3.618389, 7.537556], [0.817629, 1.634768, 6.778387], [4.039505, 4.693469, 5.45899], [3.623434, 8.285031, 15.082091], [4.950184, 6.284869, 16.410931], [4.936404, 9.430454, 17.292023], [3.323806, 7.360332, 18.396372], [1.660414, 5.252025, 19.413387], [4.932788, 8.350645, 1.078606], [3.298055, 6.329074, 2.179357], [3.380114, 9.388584, 3.156947], [4.918447, 7.294059, 4.275361], [2.665045, 5.746218, 13.982458], [5.780677, 8.874678, 12.678634], [4.104043, 6.795671, 11.799874], [4.134797, 9.956604, 10.713767], [2.490246, 7.856032, 9.674532], [4.099041, 5.717687, 8.641774], [4.08819, 8.931579, 7.519413], [2.532544, 6.771827, 6.602568], [5.675642, 9.963156, 5.410231], [5.24872, 3.050489, 15.064314], [6.603978, 1.050527, 16.382566], [6.642205, 4.170988, 17.255066], [4.965139, 2.129828, 18.357076], [3.316804, 0.014821, 19.404564], [6.620337, 3.121443, 1.052418], [4.947937, 1.071744, 2.153336], [4.970951, 4.202464, 3.017139], [6.336736, 2.195296, 4.332115], [4.497822, 0.407583, 14.026123], [7.399801, 3.693987, 12.759187], [5.782917, 1.57627, 11.81129], [5.791654, 4.736055, 10.738969], [4.126025, 2.600779, 9.687375], [5.781957, 0.492741, 8.643263], [5.79716, 3.641904, 7.586815], [4.1677, 1.53778, 6.64068], [7.134865, 4.81025, 5.402139], [6.730992, 8.380861, 15.114988], [8.218211, 6.31946, 16.32293], [8.277943, 9.391498, 17.262049], [6.641694, 7.362315, 18.361809], [4.971877, 5.234786, 19.395914], [8.269995, 8.348143, 1.020743], [6.660031, 6.264694, 2.108973], [6.65926, 9.408764, 3.007982], [8.03796, 7.37347, 4.299771], [5.927696, 5.734699, 13.996416], [9.055889, 8.911034, 12.728416], [7.471787, 6.758536, 11.847822], [7.462619, 9.965212, 10.713053], [5.781082, 7.840226, 9.694981], [7.435459, 5.722205, 8.688016], [7.466614, 8.903449, 7.596675], [5.796231, 6.806056, 6.717832], [8.909322, 9.921668, 5.428425], [8.56909, 3.054087, 15.087026], [9.910947, 1.059668, 16.41239], [9.896297, 4.208517, 17.288728], [8.278457, 2.133591, 18.389156], [6.611846, 0.018344, 19.40807], [9.909971, 3.119069, 1.066425], [8.252724, 1.102893, 2.155761], [8.341181, 4.146047, 3.09999], [9.858615, 2.057025, 4.355858], [7.621199, 0.510212, 13.975405], [0.818527, 3.652463, 12.694759], [9.067065, 1.571193, 11.808098], [9.094021, 4.730314, 10.723684], [7.448213, 2.618988, 9.689098], [9.106486, 0.529812, 8.640923], [9.08173, 3.684142, 7.561936], [7.488402, 1.56028, 6.640996], [0.572251, 4.778351, 5.374087], [0.288376, 8.286665, 15.06114], [1.649524, 6.287581, 16.385676], [1.688888, 9.398996, 17.26032], [0.015953, 7.363805, 18.362534], [8.277875, 5.238434, 19.3949], [1.677295, 8.35937, 1.069872], [9.91994, 6.294952, 2.144059], [0.020695, 9.483786, 3.024938], [1.271466, 7.487308, 4.350226], [9.452881, 5.639494, 14.038024], [2.437123, 8.917413, 12.763642], [0.830938, 6.802441, 11.811178], [0.851379, 9.974121, 10.727011], [9.101817, 7.843949, 9.70792], [0.835782, 5.701496, 8.648426], [0.860075, 8.869688, 7.586836], [9.113119, 6.780634, 6.684399], [2.045629, 10.159512, 5.441911]]}}, {"cell": "Σ5(310) tilt boundary with one Ir", "site": "interstitial, with like sites only 2.81 Å apart, 10 neighbours at 2.45–3.31 Å and the next at 4.00", "energy_from_the_grain_eV": 0.129, "k_mesh": [3, 3, 2], "energy_eV": -1085916.7812288732, "stress_GPa": [[1.3843, -0.3085, 0.5854], [-0.3085, 0.7885, -0.0538], [0.5854, -0.0538, -1.3745]], "total_site_moment_bohr_magnetons": 0.0, "start_made_by": "relaxation in the learned potential PET-OMat", "start_angstrom": {"symbols": ["Ta", "Ta", "Ta", "Ta", "Ta", "Ta", "Ta", "Ta", "Ta", "Ta", "Ta", "Ta", "Ta", "Ta", "Ta", "Ta", "Ta", "Ta", "Ta", "Ta", "Ta", "Ta", "Ta", "Ta", "Ta", "Ta", "Ta", "Ta", "Ta", "Ta", "Ta", "Ta", "Ta", "Ta", "Ta", "Ta", "Ta", "Ta", "Ta", "Ta", "Ta", "Ta", "Ta", "Ta", "Ta", "Ta", "Ta", "Ta", "Ta", "Ta", "Ta", "Ta", "Ta", "Ta", "Ta", "Ta", "Ta", "Ta", "Ta", "Ta", "Ta", "Ta", "Ta", "Ta", "Ta", "Ta", "Ta", "Ta", "Ta", "Ta", "Ta", "Ta", "Ta", "Ta", "Ta", "Ta", "Ta", "Ta", "Ta", "Ta", "Ta", "Ta", "Ta", "Ta", "Ta", "Ta", "Ta", "Ta", "Ta", "Ta", "Ta", "Ta", "Ta", "Ta", "Ta", "Ta", "Ta", "Ta", "Ta", "Ta", "Ta", "Ta", "Ta", "Ta", "Ta", "Ta", "Ta", "Ta", "Ir"], "cell": [[9.9156, 0.0, 0.0], [0.0, 10.45196, 0.0], [0.0, 0.0, 19.384134]], "positions": [[1.965432, 3.045262, 15.061489], [3.340127, 1.075367, 16.385045], [3.376551, 4.184593, 17.246721], [1.741244, 2.151833, 18.329469], [10.015997, -0.017659, 19.288698], [3.412549, 3.153611, 1.016572], [1.761158, 1.064666, 2.016497], [1.760831, 4.241704, 2.983869], [2.860478, 2.163605, 4.435935], [1.067342, 0.453919, 14.018209], [4.073118, 3.682467, 12.733147], [2.426045, 1.573109, 11.866591], [2.42051, 4.747951, 10.760729], [0.737028, 2.644047, 9.742206], [2.338627, 0.464518, 8.802416], [2.37342, 3.717102, 7.617998], [0.737813, 1.569703, 6.735184], [3.71863, 5.005595, 5.343537], [3.568441, 8.296514, 15.079765], [4.981949, 6.301356, 16.379341], [5.020909, 9.397882, 17.246985], [3.381042, 7.363481, 18.365135], [1.743778, 5.248439, 19.35817], [5.021396, 8.368479, 1.031768], [3.39428, 6.329213, 2.137059], [3.375542, 9.470186, 3.028313], [4.675249, 7.550419, 4.373298], [2.718534, 5.681774, 14.023064], [5.71706, 8.907702, 12.757637], [4.094366, 6.790924, 11.848669], [4.09614, 9.952572, 10.778891], [2.420597, 7.845467, 9.728318], [4.053237, 5.772523, 8.697474], [4.100256, 8.939429, 7.569749], [2.396244, 6.869766, 6.744365], [5.458559, 10.241206, 5.305589], [5.213167, 3.097595, 15.072399], [6.619238, 1.082161, 16.363234], [6.662913, 4.180941, 17.262111], [5.042199, 2.144665, 18.364573], [3.402511, 0.021328, 19.378465], [6.726221, 3.136321, 1.02309], [5.032109, 1.134607, 2.218059], [5.106565, 4.17785, 3.023097], [7.184513, 1.941765, 3.930168], [4.325841, 0.49023, 14.01489], [7.36909, 3.685273, 12.738999], [5.744728, 1.563631, 11.862559], [5.736138, 4.75041, 10.726706], [4.044066, 2.634166, 9.754687], [5.733342, 0.512314, 8.758354], [5.670182, 3.760047, 7.67402], [3.873251, 1.442918, 6.948414], [7.196058, 4.827285, 5.395964], [6.888995, 8.28798, 15.066108], [8.278585, 6.291275, 16.377244], [8.312321, 9.398112, 17.221452], [6.678348, 7.360292, 18.364472], [5.041324, 5.250462, 19.413153], [8.32059, 8.34707, 1.004037], [6.675614, 6.32928, 2.153932], [6.706223, 9.421359, 3.03007], [8.077296, 7.43533, 4.312665], [5.99861, 5.705742, 14.01042], [9.019597, 8.89533, 12.748986], [7.38688, 6.79769, 11.835186], [7.390624, 9.961182, 10.759542], [5.728664, 7.866794, 9.709821], [7.375034, 5.777981, 8.692074], [7.360069, 8.950191, 7.546342], [5.775198, 6.796599, 6.678206], [8.844646, 10.050078, 5.40185], [8.493706, 3.095216, 15.078957], [9.931241, 1.082039, 16.339486], [9.990112, 4.178202, 17.222196], [8.344032, 2.147625, 18.317573], [6.648594, 0.003461, 19.331896], [10.029865, 3.169043, 0.957779], [8.471789, 0.992015, 1.870633], [8.464553, 4.249721, 3.027328], [10.013656, 2.073727, 4.139687], [7.657254, 0.478168, 14.015478], [0.754375, 3.690309, 12.770993], [9.047814, 1.570949, 11.859541], [9.042149, 4.745735, 10.759185], [7.37066, 2.629595, 9.74349], [9.002237, 0.510574, 8.719064], [8.978681, 3.715698, 7.602278], [7.362266, 1.597906, 6.742058], [0.645471, 4.685774, 5.40629], [0.25224, 8.296727, 15.076053], [1.675349, 6.301729, 16.365779], [1.719064, 9.397792, 17.224895], [0.075705, 7.357716, 18.341117], [8.337657, 5.25421, 19.360806], [1.722537, 8.350868, 1.015025], [9.97824, 6.330734, 2.08972], [0.110185, 9.38876, 3.036063], [1.503351, 7.335875, 4.284097], [9.263406, 5.723566, 13.997119], [2.42157, 8.88887, 12.750808], [0.787693, 6.784423, 11.853073], [0.765014, 9.951462, 10.77719], [9.016082, 7.850111, 9.709603], [0.736057, 5.728072, 8.710729], [0.718619, 8.921831, 7.614423], [9.069771, 6.774783, 6.672582], [2.185535, 9.945323, 5.410489], [5.276736, 2.684633, 5.213726]]}, "relaxed_by_dft_angstrom": {"symbols": ["Ta", "Ta", "Ta", "Ta", "Ta", "Ta", "Ta", "Ta", "Ta", "Ta", "Ta", "Ta", "Ta", "Ta", "Ta", "Ta", "Ta", "Ta", "Ta", "Ta", "Ta", "Ta", "Ta", "Ta", "Ta", "Ta", "Ta", "Ta", "Ta", "Ta", "Ta", "Ta", "Ta", "Ta", "Ta", "Ta", "Ta", "Ta", "Ta", "Ta", "Ta", "Ta", "Ta", "Ta", "Ta", "Ta", "Ta", "Ta", "Ta", "Ta", "Ta", "Ta", "Ta", "Ta", "Ta", "Ta", "Ta", "Ta", "Ta", "Ta", "Ta", "Ta", "Ta", "Ta", "Ta", "Ta", "Ta", "Ta", "Ta", "Ta", "Ta", "Ta", "Ta", "Ta", "Ta", "Ta", "Ta", "Ta", "Ta", "Ta", "Ta", "Ta", "Ta", "Ta", "Ta", "Ta", "Ta", "Ta", "Ta", "Ta", "Ta", "Ta", "Ta", "Ta", "Ta", "Ta", "Ta", "Ta", "Ta", "Ta", "Ta", "Ta", "Ta", "Ta", "Ta", "Ta", "Ta", "Ta", "Ir"], "cell": [[9.9156, 0.0, 0.0], [0.0, 10.45196, 0.0], [0.0, 0.0, 19.384134]], "positions": [[2.037379, 3.020898, 15.049835], [3.415227, 1.089445, 16.411476], [3.472934, 4.204649, 17.241997], [1.804618, 2.195159, 18.330429], [10.096845, 0.029658, 19.305221], [3.466686, 3.188646, 1.035259], [1.831842, 1.049851, 2.057679], [1.811897, 4.299801, 2.999533], [2.822627, 2.19664, 4.427568], [1.152462, 0.391021, 14.025281], [3.992351, 3.678013, 12.807112], [2.348619, 1.570892, 11.841315], [2.357261, 4.714436, 10.790655], [0.669599, 2.596375, 9.741031], [2.280166, 0.435632, 8.751256], [2.324936, 3.674748, 7.649533], [0.671879, 1.588544, 6.733656], [3.7384, 4.937835, 5.449705], [3.50786, 8.35726, 15.101189], [5.035011, 6.370657, 16.367324], [5.098333, 9.431765, 17.237711], [3.472903, 7.426053, 18.373697], [1.814022, 5.286003, 19.368979], [5.079341, 8.407862, 1.047453], [3.478745, 6.339249, 2.103306], [3.507966, 9.473798, 3.13987], [4.981575, 7.342277, 4.224584], [2.441644, 5.744901, 13.942848], [5.623915, 8.872732, 12.78184], [4.044584, 6.740161, 11.858888], [4.030319, 9.920263, 10.763425], [2.35133, 7.814307, 9.713175], [3.976482, 5.718322, 8.709837], [3.995191, 8.909996, 7.530665], [2.290439, 6.820037, 6.769698], [5.562878, 10.053557, 5.345523], [5.314324, 3.025011, 15.076103], [6.734708, 1.10733, 16.426226], [6.707371, 4.245437, 17.280503], [5.108858, 2.195449, 18.381157], [3.471886, 0.070007, 19.394761], [6.781994, 3.183756, 1.053286], [5.067017, 1.164548, 2.223976], [5.144677, 4.215147, 3.051817], [7.248156, 1.932067, 3.892384], [4.184852, 0.532397, 13.947463], [7.311866, 3.617118, 12.71841], [5.633632, 1.56096, 11.821543], [5.655723, 4.711021, 10.728873], [3.978181, 2.596815, 9.738637], [5.651847, 0.459522, 8.720819], [5.61507, 3.712608, 7.693149], [3.846956, 1.41131, 6.867237], [7.058114, 4.862504, 5.36633], [6.948871, 8.263888, 15.04504], [8.361205, 6.309903, 16.387792], [8.414643, 9.420606, 17.191712], [6.750366, 7.410978, 18.342988], [5.112485, 5.285514, 19.412943], [8.405906, 8.387232, 0.999539], [6.775008, 6.320982, 2.111685], [6.774189, 9.489929, 2.989834], [8.050821, 7.457857, 4.28117], [6.037809, 5.652187, 14.002755], [8.95212, 8.906499, 12.825524], [7.307102, 6.800284, 11.819624], [7.331219, 9.934521, 10.783879], [5.656008, 7.827593, 9.710856], [7.316408, 5.725741, 8.690753], [7.326287, 8.890042, 7.574678], [5.684831, 6.798942, 6.732125], [8.787287, 10.07449, 5.418268], [8.430777, 3.166262, 15.101307], [9.967851, 1.151083, 16.320136], [10.065145, 4.210151, 17.211428], [8.430871, 2.209608, 18.32549], [6.728974, 0.046131, 19.335491], [10.089889, 3.201094, 0.992543], [8.564469, 1.010064, 1.870969], [8.554189, 4.331533, 3.085859], [10.038473, 2.087932, 4.122578], [7.386581, 0.535632, 13.936994], [0.661407, 3.646453, 12.815471], [9.001134, 1.523691, 11.873875], [8.979329, 4.707196, 10.761777], [7.310749, 2.585002, 9.732663], [8.929901, 0.469615, 8.69846], [8.901977, 3.68713, 7.576383], [7.289037, 1.562557, 6.73122], [0.665298, 4.693016, 5.432735], [0.379222, 8.212123, 15.075699], [1.79784, 6.323581, 16.439226], [1.757254, 9.461957, 17.252813], [0.149007, 7.41173, 18.35612], [8.421151, 5.304324, 19.371885], [1.808635, 8.403621, 1.067727], [10.051821, 6.388251, 2.109909], [0.167817, 9.40157, 3.085532], [1.716107, 7.34359, 4.223632], [9.111168, 5.770341, 13.913678], [2.374709, 8.826313, 12.721862], [0.676173, 6.792331, 11.816748], [0.684459, 9.920972, 10.770649], [8.950346, 7.824218, 9.709655], [0.656823, 5.689418, 8.701522], [0.637737, 8.886826, 7.598378], [9.007435, 6.725996, 6.664957], [2.023535, 10.016519, 5.377444], [5.285139, 2.658752, 5.165256]]}}, {"cell": "Σ5(310) tilt boundary with one Ir", "site": "in place of one Ta, 0.0 Å from site 4, with like sites only 2.81 Å apart, 14 neighbours at 2.72–3.50 Å and the next at 4.51", "energy_from_the_grain_eV": 0.234, "k_mesh": [3, 3, 2], "energy_eV": -1075972.3850120958, "stress_GPa": [[4.8625, -0.6288, -0.1387], [-0.6288, 2.9895, -0.0283], [-0.1387, -0.0283, -0.0461]], "total_site_moment_bohr_magnetons": 0.0, "start_made_by": "relaxation in the learned potential PET-OMat", "start_angstrom": {"symbols": ["Ta", "Ta", "Ta", "Ta", "Ta", "Ta", "Ta", "Ta", "Ta", "Ta", "Ta", "Ta", "Ta", "Ta", "Ta", "Ta", "Ta", "Ta", "Ta", "Ta", "Ta", "Ta", "Ta", "Ta", "Ta", "Ta", "Ta", "Ta", "Ta", "Ta", "Ta", "Ta", "Ta", "Ta", "Ta", "Ta", "Ta", "Ta", "Ta", "Ta", "Ta", "Ta", "Ta", "Ta", "Ta", "Ta", "Ta", "Ta", "Ta", "Ta", "Ta", "Ta", "Ta", "Ta", "Ta", "Ta", "Ta", "Ta", "Ta", "Ta", "Ta", "Ta", "Ta", "Ta", "Ta", "Ta", "Ir", "Ta", "Ta", "Ta", "Ta", "Ta", "Ta", "Ta", "Ta", "Ta", "Ta", "Ta", "Ta", "Ta", "Ta", "Ta", "Ta", "Ta", "Ta", "Ta", "Ta", "Ta", "Ta", "Ta", "Ta", "Ta", "Ta", "Ta", "Ta", "Ta", "Ta", "Ta", "Ta", "Ta", "Ta", "Ta", "Ta", "Ta", "Ta", "Ta", "Ta", "Ta"], "cell": [[9.9156, 0.0, 0.0], [0.0, 10.45196, 0.0], [0.0, 0.0, 19.384134]], "positions": [[1.894508, 3.089868, 15.090891], [3.289381, 1.067524, 16.353684], [3.299639, 4.186259, 17.26908], [1.678673, 2.131996, 18.373424], [9.924973, 0.020281, 19.397251], [3.298294, 3.129715, 1.038587], [1.656117, 1.085736, 2.141824], [1.685414, 4.191267, 3.040904], [3.071801, 2.173931, 4.328105], [0.976047, 0.515448, 13.981726], [4.120242, 3.647643, 12.713106], [2.491347, 1.541497, 11.83677], [2.48675, 4.722637, 10.739252], [0.830739, 2.609829, 9.702747], [2.477465, 0.495341, 8.680827], [2.486376, 3.675254, 7.574193], [0.865264, 1.554559, 6.679266], [3.942703, 4.757598, 5.413147], [3.65844, 8.249435, 15.030744], [4.9509, 6.283508, 16.39285], [4.973801, 9.410044, 17.248704], [3.317545, 7.361291, 18.365618], [1.658161, 5.249784, 19.399177], [4.954663, 8.357603, 1.035912], [3.302602, 6.316784, 2.147065], [3.34224, 9.415059, 3.033309], [4.725836, 7.399008, 4.336885], [2.76176, 5.651345, 14.026157], [5.790472, 8.908975, 12.674408], [4.125457, 6.789838, 11.837699], [4.128031, 9.948032, 10.72936], [2.48237, 7.835494, 9.713298], [4.129075, 5.72151, 8.686912], [4.14271, 8.898681, 7.583275], [2.519234, 6.773082, 6.67646], [5.584436, 9.990533, 5.417451], [5.152839, 3.112755, 15.100639], [6.593031, 1.094528, 16.366081], [6.628157, 4.173215, 17.26777], [4.971828, 2.132839, 18.363454], [3.313625, 0.014924, 19.388227], [6.60652, 3.129272, 1.039061], [4.961292, 1.084489, 2.14011], [4.986482, 4.193878, 3.028979], [6.358952, 2.185547, 4.335592], [4.440988, 0.446051, 14.01923], [7.396035, 3.644972, 12.748788], [5.831542, 1.500627, 11.807741], [5.801815, 4.720543, 10.73851], [4.138128, 2.603611, 9.712392], [5.792845, 0.486995, 8.69559], [5.796386, 3.66029, 7.584476], [4.168564, 1.553654, 6.681059], [7.218393, 4.771097, 5.407042], [6.881649, 8.313237, 15.035517], [8.243252, 6.302126, 16.379351], [8.267413, 9.416378, 17.261214], [6.632149, 7.36586, 18.377436], [4.962565, 5.246329, 19.400204], [8.259839, 8.357539, 1.036492], [6.613509, 6.313859, 2.145502], [6.643476, 9.417327, 3.034195], [8.024437, 7.403492, 4.33681], [5.976399, 5.728752, 13.991928], [9.023944, 8.927645, 12.65784], [7.440895, 6.757406, 11.826843], [7.442239, 9.936709, 10.679189], [5.799053, 7.851398, 9.706712], [7.435969, 5.731133, 8.687432], [7.444503, 8.89506, 7.561346], [5.820417, 6.784748, 6.692525], [8.904217, 9.991823, 5.418923], [8.541967, 3.089771, 15.088515], [9.917048, 1.071479, 16.39486], [9.92936, 4.187371, 17.27294], [8.274758, 2.139464, 18.378237], [6.617684, 0.02007, 19.395708], [9.912252, 3.132351, 1.043511], [8.263014, 1.089156, 2.14638], [8.293824, 4.191909, 3.037778], [9.677875, 2.183044, 4.332603], [7.782547, 0.464753, 14.086325], [0.786788, 3.666582, 12.738325], [9.058822, 1.529373, 11.785353], [9.099644, 4.72215, 10.743728], [7.441296, 2.623836, 9.692063], [9.075221, 0.489413, 8.69144], [9.097878, 3.664148, 7.578217], [7.473149, 1.545012, 6.680908], [0.599126, 4.779792, 5.405068], [0.175876, 8.362789, 15.073162], [1.624005, 6.32236, 16.345169], [1.683734, 9.391338, 17.245427], [0.023535, 7.366166, 18.361651], [8.269891, 5.247991, 19.398199], [1.651347, 8.357817, 1.032138], [9.91915, 6.312112, 2.146819], [0.030283, 9.418888, 3.026058], [1.39558, 7.420701, 4.343476], [9.289274, 5.745328, 13.999773], [2.440841, 8.920943, 12.760807], [0.835794, 6.779175, 11.840954], [0.854751, 9.953686, 10.725746], [9.085723, 7.84638, 9.703911], [0.824846, 5.722276, 8.687396], [0.838591, 8.9005, 7.581813], [9.125075, 6.788829, 6.692295], [2.271649, 9.997732, 5.404623]]}, "relaxed_by_dft_angstrom": {"symbols": ["Ta", "Ta", "Ta", "Ta", "Ta", "Ta", "Ta", "Ta", "Ta", "Ta", "Ta", "Ta", "Ta", "Ta", "Ta", "Ta", "Ta", "Ta", "Ta", "Ta", "Ta", "Ta", "Ta", "Ta", "Ta", "Ta", "Ta", "Ta", "Ta", "Ta", "Ta", "Ta", "Ta", "Ta", "Ta", "Ta", "Ta", "Ta", "Ta", "Ta", "Ta", "Ta", "Ta", "Ta", "Ta", "Ta", "Ta", "Ta", "Ta", "Ta", "Ta", "Ta", "Ta", "Ta", "Ta", "Ta", "Ta", "Ta", "Ta", "Ta", "Ta", "Ta", "Ta", "Ta", "Ta", "Ta", "Ir", "Ta", "Ta", "Ta", "Ta", "Ta", "Ta", "Ta", "Ta", "Ta", "Ta", "Ta", "Ta", "Ta", "Ta", "Ta", "Ta", "Ta", "Ta", "Ta", "Ta", "Ta", "Ta", "Ta", "Ta", "Ta", "Ta", "Ta", "Ta", "Ta", "Ta", "Ta", "Ta", "Ta", "Ta", "Ta", "Ta", "Ta", "Ta", "Ta", "Ta", "Ta"], "cell": [[9.9156, 0.0, 0.0], [0.0, 10.45196, 0.0], [0.0, 0.0, 19.384134]], "positions": [[1.843632, 3.143219, 15.119185], [3.286207, 1.082022, 16.343091], [3.307029, 4.188767, 17.280045], [1.696104, 2.13112, 18.37315], [9.939337, 0.013404, 19.393485], [3.31013, 3.123093, 1.037845], [1.673992, 1.071451, 2.137558], [1.698551, 4.178403, 3.047696], [3.088545, 2.150462, 4.324694], [0.920142, 0.554506, 13.963349], [4.11688, 3.662857, 12.708125], [2.487727, 1.537207, 11.842924], [2.482549, 4.730475, 10.729348], [0.81628, 2.617475, 9.706344], [2.472658, 0.500398, 8.686998], [2.473783, 3.687569, 7.578929], [0.845043, 1.558601, 6.697548], [3.955274, 4.740051, 5.420825], [3.700187, 8.247884, 15.034999], [4.973074, 6.275137, 16.401245], [4.976902, 9.419742, 17.258369], [3.328025, 7.357529, 18.368885], [1.665592, 5.247408, 19.403202], [4.962236, 8.350546, 1.039911], [3.307105, 6.311535, 2.149877], [3.351287, 9.400314, 3.050387], [4.757692, 7.367969, 4.322451], [2.750952, 5.689022, 14.002168], [5.770505, 8.871703, 12.685536], [4.105111, 6.801178, 11.806624], [4.128355, 9.955117, 10.732908], [2.463792, 7.853452, 9.710761], [4.120154, 5.738163, 8.686933], [4.122696, 8.907624, 7.580783], [2.507477, 6.776592, 6.668791], [5.567775, 9.991663, 5.405768], [5.14243, 3.106485, 15.091243], [6.60088, 1.093351, 16.358527], [6.652845, 4.164186, 17.245885], [4.980484, 2.132746, 18.357613], [3.326318, 0.009947, 19.387348], [6.619899, 3.122904, 1.037967], [4.97185, 1.069073, 2.137474], [4.992995, 4.19097, 3.026969], [6.341289, 2.179784, 4.338424], [4.488734, 0.428599, 14.025035], [7.367762, 3.643226, 12.780528], [5.814928, 1.510376, 11.810079], [5.804762, 4.728036, 10.745473], [4.13826, 2.60677, 9.713991], [5.790276, 0.487188, 8.685869], [5.792013, 3.66929, 7.592111], [4.164175, 1.561226, 6.688925], [7.190838, 4.777495, 5.400848], [6.842288, 8.351407, 15.067452], [8.246026, 6.313433, 16.358316], [8.272212, 9.411129, 17.269474], [6.647998, 7.359959, 18.368235], [4.977943, 5.24096, 19.393415], [8.269706, 8.348587, 1.034408], [6.630109, 6.299476, 2.137474], [6.652648, 9.404717, 3.035434], [8.0529, 7.378783, 4.310447], [5.903877, 5.75869, 13.962809], [9.008315, 8.935753, 12.675073], [7.443432, 6.75107, 11.84687], [7.440953, 9.9441, 10.691468], [5.788573, 7.854599, 9.702688], [7.425192, 5.748684, 8.692003], [7.435951, 8.903012, 7.563608], [5.809289, 6.795414, 6.700861], [8.907173, 9.971567, 5.421217], [8.633318, 3.030914, 15.074006], [9.940668, 1.045163, 16.408193], [9.929276, 4.19992, 17.280744], [8.286353, 2.135075, 18.377861], [6.626288, 0.018466, 19.395556], [9.922082, 3.123877, 1.048299], [8.266659, 1.083327, 2.149011], [8.302667, 4.176573, 3.051421], [9.709022, 2.156703, 4.327083], [7.729779, 0.479422, 14.038336], [0.79714, 3.654583, 12.722256], [9.048872, 1.554561, 11.793093], [9.08127, 4.732966, 10.743778], [7.433262, 2.634353, 9.693545], [9.066453, 0.498534, 8.688139], [9.073528, 3.680872, 7.58688], [7.474627, 1.549058, 6.676951], [0.571872, 4.788227, 5.39785], [0.202367, 8.343051, 15.053125], [1.629251, 6.316461, 16.344359], [1.707286, 9.381759, 17.235804], [0.030916, 7.363212, 18.35774], [8.28021, 5.239009, 19.392575], [1.663323, 8.35263, 1.036605], [9.931648, 6.295337, 2.141021], [0.03441, 9.419415, 3.024698], [1.381981, 7.416291, 4.335465], [9.36024, 5.682781, 14.022934], [2.426588, 8.936227, 12.776332], [0.822371, 6.792064, 11.840055], [0.842572, 9.968228, 10.744489], [9.074304, 7.859841, 9.713543], [0.811377, 5.737659, 8.68809], [0.832764, 8.90171, 7.595967], [9.103807, 6.806509, 6.691765], [2.242355, 10.009757, 5.401773]]}}, {"cell": "Σ5(310) tilt boundary with one Ir", "site": "in place of one Ta, 0.2 Å from site 3, 13 neighbours at 2.77–3.36 Å and the next at 4.00", "energy_from_the_grain_eV": 0.261, "k_mesh": [3, 3, 2], "energy_eV": -1075972.3588909525, "stress_GPa": [[4.652, -0.4582, 0.0072], [-0.4582, 2.8774, -0.0956], [0.0072, -0.0956, -0.1122]], "total_site_moment_bohr_magnetons": 0.0, "start_made_by": "relaxation in the learned potential PET-OMat", "start_angstrom": {"symbols": ["Ta", "Ta", "Ta", "Ta", "Ta", "Ta", "Ta", "Ta", "Ta", "Ta", "Ta", "Ta", "Ta", "Ta", "Ta", "Ta", "Ta", "Ta", "Ta", "Ta", "Ta", "Ta", "Ta", "Ta", "Ta", "Ta", "Ta", "Ta", "Ta", "Ta", "Ta", "Ta", "Ta", "Ta", "Ta", "Ta", "Ta", "Ta", "Ta", "Ta", "Ta", "Ta", "Ta", "Ta", "Ta", "Ta", "Ta", "Ta", "Ta", "Ta", "Ta", "Ta", "Ta", "Ta", "Ta", "Ta", "Ta", "Ta", "Ta", "Ta", "Ta", "Ta", "Ta", "Ta", "Ta", "Ir", "Ta", "Ta", "Ta", "Ta", "Ta", "Ta", "Ta", "Ta", "Ta", "Ta", "Ta", "Ta", "Ta", "Ta", "Ta", "Ta", "Ta", "Ta", "Ta", "Ta", "Ta", "Ta", "Ta", "Ta", "Ta", "Ta", "Ta", "Ta", "Ta", "Ta", "Ta", "Ta", "Ta", "Ta", "Ta", "Ta", "Ta", "Ta", "Ta", "Ta", "Ta", "Ta"], "cell": [[9.9156, 0.0, 0.0], [0.0, 10.45196, 0.0], [0.0, 0.0, 19.384134]], "positions": [[1.929766, 3.05419, 15.067709], [3.281887, 1.072826, 16.356208], [3.301125, 4.189176, 17.247074], [1.666036, 2.134857, 18.361008], [9.915005, 0.022519, 19.400636], [3.294599, 3.130574, 1.032437], [1.650671, 1.085715, 2.143101], [1.682532, 4.187751, 3.031698], [3.070529, 2.172855, 4.337029], [1.008892, 0.455613, 14.001907], [4.152966, 3.677172, 12.711587], [2.501674, 1.540806, 11.867332], [2.50205, 4.719148, 10.746429], [0.845708, 2.605627, 9.721376], [2.489892, 0.490798, 8.69545], [2.496674, 3.671418, 7.586022], [0.871878, 1.556032, 6.691938], [3.921783, 4.766145, 5.403606], [3.583443, 8.268935, 15.085699], [4.933448, 6.282999, 16.368491], [4.930256, 9.427712, 17.290258], [3.299078, 7.351252, 18.357917], [1.648806, 5.246196, 19.385627], [4.943558, 8.352326, 1.041388], [3.298582, 6.310212, 2.140734], [3.330756, 9.411266, 3.031139], [4.71624, 7.403209, 4.335365], [2.79443, 5.646739, 14.02501], [5.852612, 8.823758, 12.712126], [4.152353, 6.771312, 11.840108], [4.160073, 9.941836, 10.75209], [2.502815, 7.833459, 9.717026], [4.142184, 5.720015, 8.682602], [4.148378, 8.897377, 7.582855], [2.523988, 6.779128, 6.680548], [5.560155, 10.004395, 5.396098], [5.221838, 3.094048, 15.059192], [6.583607, 1.09609, 16.378279], [6.619655, 4.19033, 17.253033], [4.962889, 2.143822, 18.369051], [3.297185, 0.0186, 19.398043], [6.601399, 3.13244, 1.037548], [4.954865, 1.086069, 2.148584], [4.98617, 4.189344, 3.030699], [6.373613, 2.180614, 4.338099], [4.44492, 0.397262, 14.032381], [7.40239, 3.671984, 12.72463], [5.808816, 1.538334, 11.844552], [5.817536, 4.734745, 10.71329], [4.1459, 2.602812, 9.720936], [5.791293, 0.483828, 8.688178], [5.801896, 3.675336, 7.585011], [4.17628, 1.556349, 6.693564], [7.224715, 4.768691, 5.395144], [6.726404, 8.397595, 15.19103], [8.233064, 6.310152, 16.345906], [8.252942, 9.425699, 17.291584], [6.609697, 7.365899, 18.372916], [4.952933, 5.244847, 19.394473], [8.249919, 8.353884, 1.040392], [6.606524, 6.311049, 2.142882], [6.638152, 9.41405, 3.036611], [8.024515, 7.40272, 4.333437], [6.090019, 5.799998, 13.951616], [9.020413, 8.825951, 12.690065], [7.468962, 6.758437, 11.719719], [7.471599, 9.967205, 10.70695], [5.81409, 7.832008, 9.700319], [7.447971, 5.712784, 8.655248], [7.454192, 8.898869, 7.574643], [5.828786, 6.781563, 6.681002], [8.876698, 10.002278, 5.395724], [8.517384, 3.125066, 15.059587], [9.885848, 1.087253, 16.37271], [9.92636, 4.188144, 17.25421], [8.273305, 2.148954, 18.373534], [6.607764, 0.028546, 19.412732], [9.906873, 3.133427, 1.033107], [8.261306, 1.087502, 2.149683], [8.295853, 4.188979, 3.030806], [9.683223, 2.175, 4.336665], [7.70037, 0.446849, 14.030972], [0.80066, 3.694668, 12.752578], [9.1056, 1.555324, 11.842118], [9.107993, 4.744303, 10.739895], [7.45806, 2.618142, 9.709954], [9.103352, 0.487113, 8.685394], [9.109025, 3.675761, 7.589662], [7.48192, 1.556225, 6.687737], [0.619904, 4.764479, 5.406535], [0.121463, 8.359388, 15.113845], [1.604214, 6.314909, 16.322556], [1.650775, 9.399993, 17.251469], [0.006072, 7.358607, 18.350998], [8.261291, 5.249517, 19.390791], [1.63917, 8.351792, 1.03061], [9.912915, 6.311018, 2.138152], [0.029406, 9.411458, 3.03048], [1.411451, 7.39782, 4.334305], [9.217453, 5.786118, 13.927841], [2.461014, 8.892307, 12.750745], [0.876578, 6.764393, 11.836552], [0.856239, 9.943541, 10.749128], [9.11169, 7.834368, 9.695373], [0.83648, 5.720508, 8.688817], [0.848337, 8.897908, 7.581905], [9.136817, 6.782632, 6.683324], [2.266079, 9.998091, 5.398455]]}, "relaxed_by_dft_angstrom": {"symbols": ["Ta", "Ta", "Ta", "Ta", "Ta", "Ta", "Ta", "Ta", "Ta", "Ta", "Ta", "Ta", "Ta", "Ta", "Ta", "Ta", "Ta", "Ta", "Ta", "Ta", "Ta", "Ta", "Ta", "Ta", "Ta", "Ta", "Ta", "Ta", "Ta", "Ta", "Ta", "Ta", "Ta", "Ta", "Ta", "Ta", "Ta", "Ta", "Ta", "Ta", "Ta", "Ta", "Ta", "Ta", "Ta", "Ta", "Ta", "Ta", "Ta", "Ta", "Ta", "Ta", "Ta", "Ta", "Ta", "Ta", "Ta", "Ta", "Ta", "Ta", "Ta", "Ta", "Ta", "Ta", "Ta", "Ir", "Ta", "Ta", "Ta", "Ta", "Ta", "Ta", "Ta", "Ta", "Ta", "Ta", "Ta", "Ta", "Ta", "Ta", "Ta", "Ta", "Ta", "Ta", "Ta", "Ta", "Ta", "Ta", "Ta", "Ta", "Ta", "Ta", "Ta", "Ta", "Ta", "Ta", "Ta", "Ta", "Ta", "Ta", "Ta", "Ta", "Ta", "Ta", "Ta", "Ta", "Ta", "Ta"], "cell": [[9.9156, 0.0, 0.0], [0.0, 10.45196, 0.0], [0.0, 0.0, 19.384134]], "positions": [[1.957444, 3.088458, 15.06473], [3.28128, 1.077034, 16.355604], [3.274014, 4.196758, 17.275674], [1.682161, 2.130664, 18.368845], [9.926581, 0.019967, 19.40258], [3.2929, 3.123136, 1.041751], [1.668686, 1.076096, 2.143251], [1.717395, 4.160333, 3.079423], [3.179691, 2.09568, 4.296936], [0.86018, 0.547412, 13.938211], [4.184321, 3.674096, 12.678824], [2.47783, 1.55557, 11.878666], [2.484754, 4.731566, 10.742071], [0.834456, 2.62629, 9.710711], [2.468793, 0.502031, 8.719747], [2.466539, 3.693042, 7.571457], [0.8662, 1.551262, 6.70377], [4.019038, 4.711146, 5.423455], [3.742567, 8.218632, 15.076169], [4.961245, 6.21476, 16.405644], [4.934313, 9.439372, 17.322047], [3.296945, 7.343493, 18.354631], [1.65798, 5.243745, 19.39012], [4.955366, 8.336586, 1.059862], [3.283545, 6.309192, 2.159673], [3.340797, 9.402496, 3.047606], [4.747877, 7.385631, 4.333837], [2.924384, 5.629327, 14.023152], [5.874715, 8.807735, 12.732029], [4.119141, 6.820359, 11.818992], [4.136136, 9.937033, 10.783694], [2.484, 7.841215, 9.729872], [4.120299, 5.726709, 8.666827], [4.131769, 8.891021, 7.59756], [2.536975, 6.765528, 6.636472], [5.46276, 10.048797, 5.386576], [5.151835, 3.158995, 15.086248], [6.566677, 1.108251, 16.351431], [6.657966, 4.159932, 17.253599], [4.974729, 2.135345, 18.359781], [3.307769, 0.004686, 19.395135], [6.618728, 3.119868, 1.031234], [4.986877, 1.048746, 2.131843], [4.986722, 4.196415, 3.002812], [6.306568, 2.19584, 4.334214], [4.44567, 0.395854, 14.017997], [7.369721, 3.684603, 12.738315], [5.804348, 1.531159, 11.835489], [5.813458, 4.743557, 10.701981], [4.130864, 2.607239, 9.725384], [5.788208, 0.486529, 8.689153], [5.816831, 3.659419, 7.601323], [4.145003, 1.580698, 6.723877], [7.215171, 4.747092, 5.395016], [6.722755, 8.427526, 15.238325], [8.242167, 6.298023, 16.371089], [8.240003, 9.447397, 17.325689], [6.622471, 7.359011, 18.383246], [4.962064, 5.240264, 19.401037], [8.251976, 8.337884, 1.045446], [6.628401, 6.29821, 2.136516], [6.666615, 9.386237, 3.083663], [8.134502, 7.325357, 4.286641], [6.05642, 5.880189, 13.915254], [9.023258, 8.801928, 12.686979], [7.433502, 6.778063, 11.6615], [7.456162, 9.972208, 10.711165], [5.796823, 7.847686, 9.68425], [7.43249, 5.715456, 8.64496], [7.423072, 8.914619, 7.561608], [5.830649, 6.770544, 6.68843], [8.965209, 9.944336, 5.418889], [8.591175, 3.090288, 15.03393], [9.922867, 1.077176, 16.391183], [9.952364, 4.192525, 17.247246], [8.281835, 2.14095, 18.365806], [6.616275, 0.019752, 19.416718], [9.928059, 3.12191, 1.048194], [8.251179, 1.083984, 2.165191], [8.30609, 4.17898, 3.036337], [9.697224, 2.162877, 4.340377], [7.715543, 0.451531, 13.999452], [0.768655, 3.713128, 12.763334], [9.074653, 1.589671, 11.808259], [9.097387, 4.759192, 10.740674], [7.448949, 2.623048, 9.704618], [9.08261, 0.489768, 8.681646], [9.095444, 3.669031, 7.581446], [7.488741, 1.535568, 6.651832], [0.501646, 4.822139, 5.376077], [0.005229, 8.420281, 15.168046], [1.607432, 6.322709, 16.259446], [1.678676, 9.383862, 17.225943], [0.03411, 7.359203, 18.330664], [8.282561, 5.234064, 19.381832], [1.655166, 8.343767, 1.02491], [9.949374, 6.271894, 2.117698], [0.021541, 9.422435, 3.000584], [1.331837, 7.433865, 4.33364], [9.149744, 5.839028, 13.910794], [2.412079, 8.897124, 12.826172], [0.871431, 6.766944, 11.850171], [0.851123, 9.947217, 10.777186], [9.098323, 7.84527, 9.690886], [0.839187, 5.728417, 8.68054], [0.868585, 8.885049, 7.612917], [9.116589, 6.812998, 6.706763], [2.256471, 9.984151, 5.415084]]}}, {"cell": "clean Σ5(210) tilt boundary", "k_mesh": [3, 5, 2], "energy_eV": -835308.8032134116, "stress_GPa": [[0.7953, 0.0157, -0.1755], [0.0157, 1.0416, 0.3076], [-0.1755, 0.3076, 0.9779]], "total_site_moment_bohr_magnetons": 0.0, "start_made_by": "relaxation in the learned potential PET-OMat", "start_angstrom": {"symbols": ["Ta", "Ta", "Ta", "Ta", "Ta", "Ta", "Ta", "Ta", "Ta", "Ta", "Ta", "Ta", "Ta", "Ta", "Ta", "Ta", "Ta", "Ta", "Ta", "Ta", "Ta", "Ta", "Ta", "Ta", "Ta", "Ta", "Ta", "Ta", "Ta", "Ta", "Ta", "Ta", "Ta", "Ta", "Ta", "Ta", "Ta", "Ta", "Ta", "Ta", "Ta", "Ta", "Ta", "Ta", "Ta", "Ta", "Ta", "Ta", "Ta", "Ta", "Ta", "Ta", "Ta", "Ta", "Ta", "Ta", "Ta", "Ta", "Ta", "Ta", "Ta", "Ta", "Ta", "Ta", "Ta", "Ta", "Ta", "Ta", "Ta", "Ta", "Ta", "Ta", "Ta", "Ta", "Ta", "Ta", "Ta", "Ta", "Ta", "Ta", "Ta", "Ta", "Ta", "Ta"], "cell": [[9.9156, 0.0, 0.0], [0.0, 7.390652, -0.0], [-0.110173, -1.354953, 21.16825]], "positions": [[2.331821, 5.720113, 16.46456], [0.707757, 3.437848, 17.27122], [2.367544, 1.198331, 17.72173], [0.707716, -0.966713, 18.577754], [2.358245, 4.180233, 19.387665], [0.709623, 1.94522, 20.054784], [2.362654, -0.242961, 20.779695], [0.817582, 6.259807, 0.418793], [2.470614, 4.071626, 1.143704], [0.821991, 1.836613, 1.810823], [2.47252, 6.983559, 2.620734], [0.812692, 4.818515, 3.476759], [2.47248, 2.578999, 3.927269], [0.848415, 0.296733, 4.733928], [2.388651, 2.924441, 15.149951], [0.732901, 0.554519, 15.19056], [2.448808, 5.698879, 13.828199], [0.764346, 3.420771, 13.027837], [2.407358, 1.151519, 12.613244], [0.765947, 6.351472, 11.695096], [2.420421, 4.150055, 10.894097], [0.759815, 1.866792, 10.304392], [2.41429, -0.334626, 9.503392], [0.772878, 4.865328, 8.585244], [2.41589, 2.596075, 8.170651], [0.731429, 0.317967, 7.370289], [2.447335, 5.462327, 6.007928], [0.791585, 3.092405, 6.048538], [5.637021, 5.720113, 16.46456], [4.012957, 3.437848, 17.27122], [5.672744, 1.198331, 17.72173], [4.012916, -0.966713, 18.577754], [5.663445, 4.180233, 19.387665], [4.014823, 1.94522, 20.054784], [5.667854, -0.242961, 20.779695], [4.122782, 6.259807, 0.418793], [5.775814, 4.071626, 1.143704], [4.127191, 1.836613, 1.810823], [5.77772, 6.983559, 2.620734], [4.117892, 4.818515, 3.476759], [5.77768, 2.578999, 3.927269], [4.153615, 0.296733, 4.733928], [5.693851, 2.924441, 15.149951], [4.038101, 0.554519, 15.19056], [5.754008, 5.698879, 13.828199], [4.069546, 3.420771, 13.027837], [5.712558, 1.151519, 12.613244], [4.071147, 6.351472, 11.695096], [5.725621, 4.150055, 10.894097], [4.065015, 1.866792, 10.304392], [5.71949, -0.334626, 9.503392], [4.078078, 4.865328, 8.585244], [5.72109, 2.596075, 8.170651], [4.036629, 0.317967, 7.370289], [5.752535, 5.462327, 6.007928], [4.096785, 3.092405, 6.048538], [8.942221, 5.720113, 16.46456], [7.318157, 3.437848, 17.27122], [8.977944, 1.198331, 17.72173], [7.318116, -0.966713, 18.577754], [8.968645, 4.180233, 19.387665], [7.320023, 1.94522, 20.054784], [8.973054, -0.242961, 20.779695], [7.427982, 6.259807, 0.418793], [9.081014, 4.071626, 1.143704], [7.432391, 1.836613, 1.810823], [9.08292, 6.983559, 2.620734], [7.423092, 4.818515, 3.476759], [9.08288, 2.578999, 3.927269], [7.458815, 0.296733, 4.733928], [8.999051, 2.924441, 15.149951], [7.343301, 0.554519, 15.19056], [9.059208, 5.698879, 13.828199], [7.374746, 3.420771, 13.027837], [9.017758, 1.151519, 12.613244], [7.376347, 6.351472, 11.695096], [9.030821, 4.150055, 10.894097], [7.370215, 1.866792, 10.304392], [9.02469, -0.334626, 9.503392], [7.383278, 4.865328, 8.585244], [9.02629, 2.596075, 8.170651], [7.341829, 0.317967, 7.370289], [9.057735, 5.462327, 6.007928], [7.401985, 3.092405, 6.048538]]}, "relaxed_by_dft_angstrom": {"symbols": ["Ta", "Ta", "Ta", "Ta", "Ta", "Ta", "Ta", "Ta", "Ta", "Ta", "Ta", "Ta", "Ta", "Ta", "Ta", "Ta", "Ta", "Ta", "Ta", "Ta", "Ta", "Ta", "Ta", "Ta", "Ta", "Ta", "Ta", "Ta", "Ta", "Ta", "Ta", "Ta", "Ta", "Ta", "Ta", "Ta", "Ta", "Ta", "Ta", "Ta", "Ta", "Ta", "Ta", "Ta", "Ta", "Ta", "Ta", "Ta", "Ta", "Ta", "Ta", "Ta", "Ta", "Ta", "Ta", "Ta", "Ta", "Ta", "Ta", "Ta", "Ta", "Ta", "Ta", "Ta", "Ta", "Ta", "Ta", "Ta", "Ta", "Ta", "Ta", "Ta", "Ta", "Ta", "Ta", "Ta", "Ta", "Ta", "Ta", "Ta", "Ta", "Ta", "Ta", "Ta"], "cell": [[9.9156, 0.0, 0.0], [0.0, 7.390652, 0.0], [-0.110173, -1.354953, 21.16825]], "positions": [[2.364726, 5.75536, 16.463257], [0.719216, 3.47511, 17.212908], [2.372584, 1.212873, 17.732911], [0.716067, -0.950375, 18.573926], [2.365039, 4.183487, 19.363281], [0.711628, 1.952813, 20.061091], [2.363083, -0.239271, 20.784407], [0.817154, 6.256117, 0.414081], [2.468608, 4.064034, 1.137398], [0.815198, 1.833359, 1.835207], [2.464169, 6.967221, 2.624562], [0.807653, 4.803973, 3.465577], [2.461021, 2.541736, 3.985581], [0.815511, 0.261486, 4.735232], [2.391079, 2.833322, 15.153283], [0.73687, 0.506057, 15.173899], [2.424393, 5.732761, 13.83112], [0.758031, 3.450797, 13.090516], [2.407962, 1.176406, 12.5863], [0.762352, 6.370511, 11.702015], [2.417459, 4.134384, 10.928939], [0.762777, 1.882463, 10.269549], [2.417885, -0.353665, 9.496474], [0.772275, 4.84044, 8.612188], [2.422205, 2.56605, 8.107973], [0.755844, 0.284086, 7.367368], [2.443366, 5.51079, 6.024589], [0.789157, 3.183525, 6.045205], [5.669926, 5.75536, 16.463257], [4.024416, 3.47511, 17.212908], [5.677784, 1.212873, 17.732911], [4.021267, -0.950375, 18.573926], [5.670239, 4.183487, 19.363281], [4.016828, 1.952813, 20.061091], [5.668283, -0.239271, 20.784407], [4.122354, 6.256117, 0.414081], [5.773808, 4.064034, 1.137398], [4.120398, 1.833359, 1.835207], [5.769369, 6.967221, 2.624562], [4.112853, 4.803973, 3.465577], [5.766221, 2.541736, 3.985581], [4.120711, 0.261486, 4.735232], [5.696279, 2.833322, 15.153283], [4.04207, 0.506057, 15.173899], [5.729593, 5.732761, 13.83112], [4.063231, 3.450797, 13.090516], [5.713162, 1.176406, 12.5863], [4.067552, 6.370511, 11.702015], [5.722659, 4.134384, 10.928939], [4.067977, 1.882463, 10.269549], [5.723085, -0.353665, 9.496474], [4.077475, 4.84044, 8.612188], [5.727405, 2.56605, 8.107973], [4.061044, 0.284086, 7.367368], [5.748566, 5.51079, 6.024589], [4.094357, 3.183525, 6.045205], [8.975126, 5.75536, 16.463257], [7.329616, 3.47511, 17.212908], [8.982984, 1.212873, 17.732911], [7.326467, -0.950375, 18.573926], [8.975439, 4.183487, 19.363281], [7.322028, 1.952813, 20.061091], [8.973483, -0.239271, 20.784407], [7.427554, 6.256117, 0.414081], [9.079008, 4.064034, 1.137398], [7.425598, 1.833359, 1.835207], [9.074569, 6.967221, 2.624562], [7.418053, 4.803973, 3.465577], [9.071421, 2.541736, 3.985581], [7.425911, 0.261486, 4.735232], [9.001479, 2.833322, 15.153283], [7.34727, 0.506057, 15.173899], [9.034793, 5.732761, 13.83112], [7.368431, 3.450797, 13.090516], [9.018362, 1.176406, 12.5863], [7.372752, 6.370511, 11.702015], [9.027859, 4.134384, 10.928939], [7.373177, 1.882463, 10.269549], [9.028285, -0.353665, 9.496474], [7.382675, 4.84044, 8.612188], [9.032605, 2.56605, 8.107973], [7.366244, 0.284086, 7.367368], [9.053766, 5.51079, 6.024589], [7.399557, 3.183525, 6.045205]]}}, {"cell": "Σ5(210) tilt boundary with one Ir", "site": "in place of one Ta, 0.0 Å from site 2, 12 neighbours at 2.66–3.27 Å and the next at 4.40", "energy_from_the_grain_eV": -0.149, "k_mesh": [3, 5, 2], "energy_eV": -837315.4057356529, "stress_GPa": [[1.4705, 0.0042, -0.2258], [0.0042, 1.4348, 0.2737], [-0.2258, 0.2737, 1.6484]], "total_site_moment_bohr_magnetons": 0.0, "start_made_by": "relaxation in the learned potential PET-OMat", "start_angstrom": {"symbols": ["Ta", "Ta", "Ta", "Ta", "Ta", "Ta", "Ta", "Ta", "Ta", "Ta", "Ta", "Ta", "Ta", "Ta", "Ta", "Ta", "Ta", "Ta", "Ta", "Ta", "Ta", "Ta", "Ta", "Ta", "Ta", "Ta", "Ta", "Ir", "Ta", "Ta", "Ta", "Ta", "Ta", "Ta", "Ta", "Ta", "Ta", "Ta", "Ta", "Ta", "Ta", "Ta", "Ta", "Ta", "Ta", "Ta", "Ta", "Ta", "Ta", "Ta", "Ta", "Ta", "Ta", "Ta", "Ta", "Ta", "Ta", "Ta", "Ta", "Ta", "Ta", "Ta", "Ta", "Ta", "Ta", "Ta", "Ta", "Ta", "Ta", "Ta", "Ta", "Ta", "Ta", "Ta", "Ta", "Ta", "Ta", "Ta", "Ta", "Ta", "Ta", "Ta", "Ta", "Ta"], "cell": [[9.9156, 0.0, 0.0], [0.0, 7.390652, 0.0], [-0.110173, -1.354953, 21.16825]], "positions": [[2.350892, 5.763894, 16.466847], [0.715287, 3.479566, 17.219905], [2.369403, 1.216074, 17.740992], [0.710387, -0.949268, 18.590011], [2.358923, 4.186477, 19.374081], [0.706313, 1.954531, 20.07562], [2.357772, -0.237036, 20.799722], [0.810195, 6.257837, 0.425057], [2.464737, 4.054953, 1.157758], [0.806665, 1.842266, 1.874538], [2.455692, 6.974095, 2.637677], [0.801671, 4.814288, 3.430402], [2.412813, 2.530426, 4.070189], [0.798586, 0.22246, 4.741654], [2.395937, 2.84856, 15.157563], [0.741738, 0.520753, 15.164947], [2.447719, 5.74368, 13.831739], [0.770944, 3.453904, 13.087762], [2.419098, 1.182962, 12.581073], [0.77574, 6.375417, 11.694806], [2.432827, 4.123959, 10.92373], [0.777043, 1.893971, 10.237087], [2.430175, -0.348227, 9.482269], [0.782336, 4.855312, 8.660179], [2.398914, 2.562167, 8.034554], [0.781879, 0.255144, 7.357715], [2.415295, 5.472572, 6.05396], [0.792095, 3.294286, 6.050741], [5.657293, 5.761098, 16.465235], [4.020306, 3.479089, 17.2212], [5.675513, 1.215967, 17.740818], [4.016634, -0.948172, 18.584521], [5.663996, 4.183594, 19.376729], [4.010094, 1.951602, 20.076199], [5.661661, -0.238556, 20.800263], [4.11492, 6.257275, 0.428508], [5.767046, 4.060667, 1.152025], [4.105111, 1.834507, 1.861628], [5.76082, 6.960807, 2.635681], [4.085029, 4.78562, 3.479548], [5.758974, 2.537477, 4.000598], [4.10141, 0.259778, 4.740446], [5.700595, 2.843416, 15.159618], [4.045907, 0.516211, 15.176806], [5.752902, 5.739736, 13.829286], [4.076107, 3.452205, 13.088848], [5.723291, 1.179049, 12.584374], [4.079687, 6.372267, 11.693419], [5.736457, 4.129157, 10.929394], [4.074548, 1.882585, 10.254758], [5.737691, -0.358298, 9.491341], [4.066819, 4.821164, 8.618543], [5.741787, 2.567533, 8.103621], [4.085098, 0.287059, 7.370387], [5.751616, 5.505787, 6.04065], [4.109413, 3.186076, 6.052102], [8.963694, 5.763044, 16.466928], [7.326056, 3.478947, 17.220812], [8.981718, 1.215515, 17.740424], [7.31963, -0.948662, 18.58475], [8.968679, 4.186187, 19.373877], [7.317743, 1.951307, 20.076164], [8.966058, -0.237345, 20.799763], [7.421357, 6.256737, 0.428342], [9.069577, 4.054224, 1.157342], [7.423784, 1.833837, 1.861559], [9.06695, 6.973014, 2.637775], [7.435426, 4.784378, 3.477522], [9.101934, 2.527519, 4.071042], [7.409409, 0.256497, 4.739273], [9.005525, 2.847351, 15.157424], [7.351986, 0.515444, 15.173644], [9.058844, 5.742906, 13.831991], [7.38162, 3.451696, 13.088262], [9.028022, 1.18284, 12.580715], [7.387227, 6.373021, 11.69426], [9.03901, 4.125079, 10.923232], [7.395473, 1.88363, 10.254922], [9.043763, -0.347045, 9.482879], [7.414571, 4.823336, 8.61661], [9.086803, 2.563268, 8.035097], [7.394656, 0.290225, 7.369376], [9.087477, 5.47128, 6.044392], [7.390646, 3.185262, 6.050884]]}, "relaxed_by_dft_angstrom": {"symbols": ["Ta", "Ta", "Ta", "Ta", "Ta", "Ta", "Ta", "Ta", "Ta", "Ta", "Ta", "Ta", "Ta", "Ta", "Ta", "Ta", "Ta", "Ta", "Ta", "Ta", "Ta", "Ta", "Ta", "Ta", "Ta", "Ta", "Ta", "Ir", "Ta", "Ta", "Ta", "Ta", "Ta", "Ta", "Ta", "Ta", "Ta", "Ta", "Ta", "Ta", "Ta", "Ta", "Ta", "Ta", "Ta", "Ta", "Ta", "Ta", "Ta", "Ta", "Ta", "Ta", "Ta", "Ta", "Ta", "Ta", "Ta", "Ta", "Ta", "Ta", "Ta", "Ta", "Ta", "Ta", "Ta", "Ta", "Ta", "Ta", "Ta", "Ta", "Ta", "Ta", "Ta", "Ta", "Ta", "Ta", "Ta", "Ta", "Ta", "Ta", "Ta", "Ta", "Ta", "Ta"], "cell": [[9.9156, 0.0, 0.0], [0.0, 7.390652, 0.0], [-0.110173, -1.354953, 21.16825]], "positions": [[2.365385, 5.749885, 16.468645], [0.722944, 3.468419, 17.217239], [2.374934, 1.210633, 17.741802], [0.717855, -0.956891, 18.587701], [2.366541, 4.184027, 19.371988], [0.711607, 1.956656, 20.074626], [2.365963, -0.234996, 20.797571], [0.816331, 6.264959, 0.429839], [2.467262, 4.058106, 1.159803], [0.812858, 1.838853, 1.868612], [2.462932, 6.982822, 2.641002], [0.806312, 4.817743, 3.401119], [2.422208, 2.551824, 4.035754], [0.812661, 0.244402, 4.745307], [2.395059, 2.833614, 15.15468], [0.741171, 0.502843, 15.151156], [2.429192, 5.732097, 13.831979], [0.760497, 3.446152, 13.085216], [2.417434, 1.176106, 12.5788], [0.765904, 6.376638, 11.703165], [2.421176, 4.125086, 10.918196], [0.77069, 1.886051, 10.242892], [2.423597, -0.34621, 9.497041], [0.777228, 4.853543, 8.674712], [2.395822, 2.56953, 8.06385], [0.769406, 0.25593, 7.366708], [2.393962, 5.451233, 6.035768], [0.7913, 3.222335, 6.046769], [5.674663, 5.756586, 16.479937], [4.029067, 3.471667, 17.219661], [5.680048, 1.212474, 17.744087], [4.021885, -0.952397, 18.586546], [5.671398, 4.182639, 19.378787], [4.014212, 1.955755, 20.078115], [5.668202, -0.234156, 20.802234], [4.120004, 6.259839, 0.440084], [5.772235, 4.064149, 1.158723], [4.124158, 1.831335, 1.862214], [5.767156, 6.978706, 2.645097], [4.094308, 4.80493, 3.476507], [5.76289, 2.559652, 4.022321], [4.112732, 0.297902, 4.754344], [5.700184, 2.828562, 15.156173], [4.046417, 0.507733, 15.17007], [5.725641, 5.720763, 13.840874], [4.065091, 3.439773, 13.084501], [5.717911, 1.174151, 12.577486], [4.074059, 6.364247, 11.693682], [5.727129, 4.126356, 10.923135], [4.082617, 1.879042, 10.248019], [5.730842, -0.355883, 9.491405], [4.063313, 4.828475, 8.613425], [5.735944, 2.575843, 8.07903], [4.077659, 0.304864, 7.37272], [5.749485, 5.515328, 6.045495], [4.064825, 3.21069, 6.049632], [8.984417, 5.750363, 16.468814], [7.332572, 3.471779, 17.220035], [8.985286, 1.210477, 17.74159], [7.329397, -0.9524, 18.586644], [8.976203, 4.18363, 19.372068], [7.325021, 1.955191, 20.077744], [8.970058, -0.235521, 20.797296], [7.428389, 6.259517, 0.439815], [9.077336, 4.057788, 1.160203], [7.417298, 1.830986, 1.86188], [9.072467, 6.982578, 2.641594], [7.432765, 4.804538, 3.475339], [9.103308, 2.551107, 4.035727], [7.419969, 0.296059, 4.752591], [9.003486, 2.833808, 15.154281], [7.351401, 0.506723, 15.169164], [9.021258, 5.730398, 13.832416], [7.371154, 3.439184, 13.083266], [9.020193, 1.175981, 12.578032], [7.37363, 6.36454, 11.694014], [9.033219, 4.125441, 10.918414], [7.374055, 1.879326, 10.248054], [9.036618, -0.345998, 9.497538], [7.40781, 4.828981, 8.612159], [9.075902, 2.569772, 8.064452], [7.384509, 0.306585, 7.370978], [9.105573, 5.451378, 6.029329], [7.433834, 3.210593, 6.048704]]}}, {"cell": "Σ5(210) tilt boundary with one Ir", "site": "in place of one Ta, 0.2 Å from site 4, 12 neighbours at 2.66–3.29 Å and the next at 3.90", "energy_from_the_grain_eV": -0.118, "k_mesh": [3, 5, 2], "energy_eV": -837315.3830002622, "stress_GPa": [[1.8579, -0.0017, -0.2044], [-0.0017, 1.526, 0.2768], [-0.2044, 0.2768, 1.1148]], "total_site_moment_bohr_magnetons": 0.0, "start_made_by": "relaxation in the learned potential PET-OMat", "start_angstrom": {"symbols": ["Ta", "Ir", "Ta", "Ta", "Ta", "Ta", "Ta", "Ta", "Ta", "Ta", "Ta", "Ta", "Ta", "Ta", "Ta", "Ta", "Ta", "Ta", "Ta", "Ta", "Ta", "Ta", "Ta", "Ta", "Ta", "Ta", "Ta", "Ta", "Ta", "Ta", "Ta", "Ta", "Ta", "Ta", "Ta", "Ta", "Ta", "Ta", "Ta", "Ta", "Ta", "Ta", "Ta", "Ta", "Ta", "Ta", "Ta", "Ta", "Ta", "Ta", "Ta", "Ta", "Ta", "Ta", "Ta", "Ta", "Ta", "Ta", "Ta", "Ta", "Ta", "Ta", "Ta", "Ta", "Ta", "Ta", "Ta", "Ta", "Ta", "Ta", "Ta", "Ta", "Ta", "Ta", "Ta", "Ta", "Ta", "Ta", "Ta", "Ta", "Ta", "Ta", "Ta", "Ta"], "cell": [[9.9156, 0.0, 0.0], [0.0, 7.390652, 0.0], [-0.110173, -1.354953, 21.16825]], "positions": [[2.305557, 5.752788, 16.483363], [0.729594, 3.482115, 17.291623], [2.349782, 1.233872, 17.755096], [0.721011, -0.939493, 18.610028], [2.368827, 4.187334, 19.371162], [0.714547, 1.954046, 20.107817], [2.37298, -0.239812, 20.776201], [0.81915, 6.254746, 0.411473], [2.474531, 4.070259, 1.13227], [0.816434, 1.827027, 1.843286], [2.466903, 6.969223, 2.625744], [0.809621, 4.803387, 3.466234], [2.462609, 2.540923, 3.987407], [0.812775, 0.263484, 4.732346], [2.278203, 2.891542, 15.204336], [0.743537, 0.457967, 15.013763], [2.449193, 5.718378, 13.8561], [0.75826, 3.44281, 13.069144], [2.419913, 1.169527, 12.586019], [0.763408, 6.37697, 11.724815], [2.428075, 4.129797, 10.933073], [0.764003, 1.875757, 10.274595], [2.416779, -0.360473, 9.502913], [0.773053, 4.836299, 8.616939], [2.425755, 2.561873, 8.113189], [0.763072, 0.28276, 7.369444], [2.44521, 5.509798, 6.030201], [0.791287, 3.185097, 6.049846], [5.681477, 5.759529, 16.445401], [4.006626, 3.493333, 17.199694], [5.681033, 1.240308, 17.738223], [4.021828, -0.935979, 18.551212], [5.675293, 4.19044, 19.345127], [4.012995, 1.9652, 20.0532], [5.67115, -0.232824, 20.773592], [4.130158, 6.263137, 0.404419], [5.776784, 4.066937, 1.133776], [4.122056, 1.835418, 1.832592], [5.770037, 6.971568, 2.618798], [4.114693, 4.804618, 3.464443], [5.766908, 2.542487, 3.985566], [4.119813, 0.260996, 4.735373], [5.695863, 2.808426, 15.164584], [4.010914, 0.515989, 15.247495], [5.728629, 5.729674, 13.826713], [4.048559, 3.435182, 13.125711], [5.713378, 1.168835, 12.613137], [4.069295, 6.357894, 11.704015], [5.722663, 4.117278, 10.952263], [4.072946, 1.874894, 10.280917], [5.724897, -0.361332, 9.498662], [4.07987, 4.833556, 8.624588], [5.730425, 2.56134, 8.114533], [4.068658, 0.281653, 7.370981], [5.750154, 5.507185, 6.039167], [4.09612, 3.182041, 6.050699], [9.054604, 5.754445, 16.480374], [7.358683, 3.490828, 17.197764], [9.010351, 1.231717, 17.755457], [7.334244, -0.936884, 18.550985], [8.983646, 4.185513, 19.36708], [7.333941, 1.965123, 20.053774], [8.96844, -0.240747, 20.776123], [7.425854, 6.26223, 0.404296], [9.078828, 4.069485, 1.132469], [7.426371, 1.834809, 1.832831], [9.073653, 6.968688, 2.626439], [7.420102, 4.804269, 3.463965], [9.071637, 2.540485, 3.987828], [7.41991, 0.260938, 4.735441], [9.122172, 2.8963, 15.20867], [7.382645, 0.518624, 15.2484], [8.999177, 5.716359, 13.848101], [7.379286, 3.431843, 13.127895], [9.00789, 1.17025, 12.584922], [7.370184, 6.357995, 11.702132], [9.015759, 4.129539, 10.933083], [7.371167, 1.87499, 10.280209], [9.034019, -0.360152, 9.502747], [7.3816, 4.833981, 8.623611], [9.035383, 2.562137, 8.113145], [7.37576, 0.28208, 7.371174], [9.055821, 5.510276, 6.025449], [7.401006, 3.18232, 6.050738]]}, "relaxed_by_dft_angstrom": {"symbols": ["Ta", "Ir", "Ta", "Ta", "Ta", "Ta", "Ta", "Ta", "Ta", "Ta", "Ta", "Ta", "Ta", "Ta", "Ta", "Ta", "Ta", "Ta", "Ta", "Ta", "Ta", "Ta", "Ta", "Ta", "Ta", "Ta", "Ta", "Ta", "Ta", "Ta", "Ta", "Ta", "Ta", "Ta", "Ta", "Ta", "Ta", "Ta", "Ta", "Ta", "Ta", "Ta", "Ta", "Ta", "Ta", "Ta", "Ta", "Ta", "Ta", "Ta", "Ta", "Ta", "Ta", "Ta", "Ta", "Ta", "Ta", "Ta", "Ta", "Ta", "Ta", "Ta", "Ta", "Ta", "Ta", "Ta", "Ta", "Ta", "Ta", "Ta", "Ta", "Ta", "Ta", "Ta", "Ta", "Ta", "Ta", "Ta", "Ta", "Ta", "Ta", "Ta", "Ta", "Ta"], "cell": [[9.9156, 0.0, 0.0], [0.0, 7.390652, 0.0], [-0.110173, -1.354953, 21.16825]], "positions": [[2.262358, 5.695269, 16.478743], [0.72146, 3.471607, 17.415882], [2.346336, 1.214367, 17.773109], [0.718818, -0.96333, 18.623117], [2.380618, 4.185324, 19.399625], [0.714039, 1.950818, 20.126508], [2.375226, -0.247094, 20.773811], [0.819121, 6.257124, 0.435793], [2.477159, 4.065538, 1.139512], [0.81661, 1.828891, 1.840704], [2.469442, 6.975586, 2.629114], [0.808962, 4.814152, 3.468988], [2.460506, 2.549761, 3.988873], [0.814616, 0.27778, 4.731302], [2.21124, 2.903386, 15.256678], [0.74189, 0.476205, 14.919662], [2.421288, 5.729925, 13.83283], [0.759564, 3.429527, 13.029803], [2.426486, 1.180601, 12.5609], [0.764756, 6.381353, 11.690933], [2.444501, 4.139512, 10.934301], [0.767473, 1.887629, 10.259979], [2.427115, -0.353978, 9.487876], [0.775289, 4.847707, 8.622799], [2.43106, 2.582231, 8.109149], [0.768157, 0.303327, 7.364528], [2.443994, 5.521284, 6.059312], [0.791745, 3.198158, 6.048039], [5.6777, 5.708801, 16.418082], [4.00216, 3.46251, 17.208102], [5.678543, 1.204524, 17.732174], [4.01503, -0.958276, 18.536072], [5.672025, 4.17957, 19.331275], [4.017945, 1.950948, 20.044133], [5.670408, -0.239368, 20.762137], [4.133187, 6.257864, 0.409272], [5.776065, 4.058941, 1.135527], [4.124357, 1.83526, 1.829957], [5.771106, 6.969404, 2.614697], [4.115554, 4.805372, 3.46682], [5.766219, 2.544374, 3.986446], [4.116041, 0.26693, 4.733386], [5.698507, 2.782787, 15.163717], [3.990212, 0.511074, 15.220282], [5.719958, 5.727005, 13.814909], [4.038525, 3.447065, 13.14261], [5.716725, 1.193064, 12.614799], [4.071354, 6.366969, 11.69724], [5.7251, 4.123952, 10.969383], [4.077309, 1.885155, 10.277055], [5.727913, -0.348207, 9.496996], [4.084648, 4.84226, 8.627226], [5.733102, 2.581073, 8.11519], [4.082449, 0.299073, 7.365277], [5.749693, 5.518082, 6.042546], [4.098527, 3.192577, 6.045947], [9.074627, 5.693658, 16.474995], [7.357939, 3.458606, 17.208789], [9.013536, 1.211965, 17.773407], [7.336856, -0.958779, 18.537334], [8.966519, 4.184089, 19.397505], [7.325685, 1.950476, 20.044647], [8.965943, -0.247849, 20.774788], [7.421531, 6.25689, 0.408226], [9.074764, 4.065087, 1.139466], [7.424852, 1.834907, 1.830005], [9.071942, 6.974985, 2.62828], [7.418181, 4.804898, 3.46611], [9.072114, 2.54896, 3.989435], [7.426803, 0.266717, 4.733145], [9.186012, 2.905113, 15.260391], [7.406197, 0.510825, 15.219404], [9.026178, 5.731138, 13.826962], [7.393203, 3.448324, 13.144887], [9.005106, 1.182841, 12.558186], [7.371483, 6.367846, 11.696113], [9.003449, 4.140408, 10.933798], [7.372794, 1.885202, 10.276661], [9.029463, -0.353531, 9.486993], [7.381327, 4.842977, 8.626332], [9.035339, 2.583083, 8.10939], [7.371478, 0.29962, 7.364767], [9.055363, 5.521088, 6.059571], [7.400547, 3.192235, 6.045695]]}}, {"cell": "Σ5(210) tilt boundary with one Ir", "site": "in place of one Ta, 0.2 Å from site 3, with like sites only 2.63 Å apart, 12 neighbours at 2.57–3.30 Å and the next at 4.33", "energy_from_the_grain_eV": -0.084, "k_mesh": [3, 5, 2], "energy_eV": -837315.3416226876, "stress_GPa": [[1.4128, -0.0001, -0.2245], [-0.0001, 1.5937, 0.1124], [-0.2245, 0.1124, 1.6073]], "total_site_moment_bohr_magnetons": 0.0, "start_made_by": "relaxation in the learned potential PET-OMat", "start_angstrom": {"symbols": ["Ta", "Ta", "Ta", "Ta", "Ta", "Ta", "Ta", "Ta", "Ta", "Ta", "Ta", "Ta", "Ta", "Ta", "Ta", "Ta", "Ta", "Ta", "Ta", "Ta", "Ta", "Ta", "Ta", "Ta", "Ta", "Ta", "Ta", "Ta", "Ta", "Ta", "Ta", "Ta", "Ta", "Ta", "Ta", "Ta", "Ta", "Ta", "Ta", "Ta", "Ta", "Ta", "Ta", "Ta", "Ta", "Ta", "Ta", "Ta", "Ta", "Ta", "Ta", "Ta", "Ta", "Ta", "Ta", "Ta", "Ta", "Ta", "Ta", "Ta", "Ta", "Ta", "Ta", "Ta", "Ta", "Ta", "Ta", "Ta", "Ta", "Ir", "Ta", "Ta", "Ta", "Ta", "Ta", "Ta", "Ta", "Ta", "Ta", "Ta", "Ta", "Ta", "Ta", "Ta"], "cell": [[9.9156, 0.0, 0.0], [0.0, 7.390652, 0.0], [-0.110173, -1.354953, 21.16825]], "positions": [[2.344714, 5.757578, 16.469458], [0.713711, 3.468352, 17.222182], [2.368612, 1.203028, 17.744667], [0.706154, -0.96636, 18.595983], [2.354796, 4.163085, 19.378843], [0.702654, 1.933616, 20.082573], [2.352445, -0.256698, 20.808188], [0.809183, 6.232668, 0.434599], [2.457359, 4.038067, 1.164999], [0.795634, 1.808291, 1.872343], [2.448569, 6.930649, 2.660776], [0.784415, 4.769868, 3.485666], [2.445203, 2.497378, 4.024983], [0.766735, 0.222335, 4.767082], [2.398386, 2.846156, 15.160525], [0.741408, 0.518271, 15.169564], [2.45385, 5.747076, 13.833058], [0.775056, 3.466071, 13.091892], [2.42416, 1.188881, 12.591365], [0.77583, 6.387247, 11.696817], [2.437191, 4.149652, 10.936673], [0.780613, 1.89167, 10.274035], [2.440302, -0.33722, 9.507014], [0.790873, 4.864117, 8.621935], [2.446453, 2.594416, 8.119209], [0.810812, 0.306518, 7.383531], [2.444928, 5.511238, 6.019269], [0.78321, 3.191848, 6.062401], [5.650301, 5.757215, 16.467372], [4.018683, 3.468983, 17.222648], [5.67276, 1.204304, 17.743561], [4.012669, -0.965927, 18.595647], [5.659345, 4.163963, 19.3757], [4.007134, 1.934011, 20.082124], [5.653795, -0.264509, 20.811237], [4.107504, 6.233161, 0.434146], [5.75697, 4.048412, 1.171718], [4.10869, 1.808954, 1.871715], [5.763464, 6.934483, 2.643063], [4.116501, 4.771852, 3.485689], [5.776166, 2.460046, 4.029214], [4.092937, 0.221855, 4.76492], [5.706028, 2.850544, 15.15876], [4.048888, 0.518006, 15.171625], [5.761726, 5.751059, 13.828456], [4.084541, 3.466585, 13.091389], [5.734567, 1.190874, 12.584564], [4.09291, 6.387086, 11.695372], [5.742089, 4.154733, 10.917543], [4.095573, 1.89122, 10.273684], [5.763871, -0.330288, 9.446923], [4.089338, 4.863997, 8.623779], [5.756647, 2.58092, 8.105428], [4.097262, 0.309862, 7.378501], [5.739786, 5.574141, 6.059565], [4.110233, 3.191976, 6.061039], [8.955423, 5.757121, 16.467714], [7.323909, 3.467879, 17.226395], [8.980177, 1.204074, 17.743137], [7.317112, -0.96465, 18.591884], [8.966259, 4.163752, 19.375614], [7.312728, 1.934345, 20.076058], [8.966314, -0.264907, 20.811449], [7.416478, 6.237014, 0.433957], [9.073075, 4.047238, 1.17167], [7.41088, 1.833694, 1.820812], [9.052779, 6.932419, 2.643668], [7.409433, 4.750323, 3.477221], [9.028423, 2.456627, 4.032667], [7.383158, 0.289659, 4.576267], [9.004757, 2.849889, 15.158399], [7.352466, 0.518749, 15.17982], [9.060956, 5.749794, 13.829242], [7.387644, 3.472735, 13.085051], [9.028501, 1.190825, 12.584239], [7.391502, 6.388194, 11.672564], [9.048691, 4.154829, 10.917809], [7.395348, 1.899062, 10.26081], [9.03133, -0.328087, 9.451183], [7.398217, 4.898866, 8.598075], [9.051262, 2.58069, 8.103891], [7.416173, 0.374832, 7.142953], [9.061832, 5.574464, 6.040992], [7.400958, 3.298477, 6.069887]]}, "relaxed_by_dft_angstrom": {"symbols": ["Ta", "Ta", "Ta", "Ta", "Ta", "Ta", "Ta", "Ta", "Ta", "Ta", "Ta", "Ta", "Ta", "Ta", "Ta", "Ta", "Ta", "Ta", "Ta", "Ta", "Ta", "Ta", "Ta", "Ta", "Ta", "Ta", "Ta", "Ta", "Ta", "Ta", "Ta", "Ta", "Ta", "Ta", "Ta", "Ta", "Ta", "Ta", "Ta", "Ta", "Ta", "Ta", "Ta", "Ta", "Ta", "Ta", "Ta", "Ta", "Ta", "Ta", "Ta", "Ta", "Ta", "Ta", "Ta", "Ta", "Ta", "Ta", "Ta", "Ta", "Ta", "Ta", "Ta", "Ta", "Ta", "Ta", "Ta", "Ta", "Ta", "Ir", "Ta", "Ta", "Ta", "Ta", "Ta", "Ta", "Ta", "Ta", "Ta", "Ta", "Ta", "Ta", "Ta", "Ta"], "cell": [[9.9156, 0.0, 0.0], [0.0, 7.390652, 0.0], [-0.110173, -1.354953, 21.16825]], "positions": [[2.366709, 5.724752, 16.456458], [0.721457, 3.439749, 17.232164], [2.374609, 1.180821, 17.746479], [0.719881, -0.990557, 18.588486], [2.366792, 4.142458, 19.384968], [0.713796, 1.911541, 20.085722], [2.363697, -0.279471, 20.805872], [0.824762, 6.210828, 0.434908], [2.468044, 4.016564, 1.171506], [0.805435, 1.785897, 1.870965], [2.461979, 6.916378, 2.664868], [0.797575, 4.756383, 3.490624], [2.455766, 2.479349, 4.032369], [0.779037, 0.213069, 4.775241], [2.393888, 2.837117, 15.17049], [0.74002, 0.515775, 15.162098], [2.420485, 5.771022, 13.820266], [0.758632, 3.49587, 13.108312], [2.413312, 1.222085, 12.58759], [0.758453, 6.423051, 11.696761], [2.42067, 4.183599, 10.944694], [0.764231, 1.929107, 10.27979], [2.425778, -0.306279, 9.508558], [0.769472, 4.89114, 8.62279], [2.43228, 2.626741, 8.145864], [0.785643, 0.336323, 7.37608], [2.444908, 5.496991, 6.03213], [0.793485, 3.160565, 6.072369], [5.677857, 5.724823, 16.457319], [4.02886, 3.440033, 17.232799], [5.678591, 1.177374, 17.741153], [4.021184, -0.989182, 18.586295], [5.666938, 4.147623, 19.382101], [4.016688, 1.911826, 20.086098], [5.663289, -0.285624, 20.806393], [4.114845, 6.211272, 0.434454], [5.771135, 4.026092, 1.168253], [4.125793, 1.786288, 1.871284], [5.772354, 6.928822, 2.638235], [4.120732, 4.756223, 3.491051], [5.785936, 2.466274, 4.017664], [4.133452, 0.215765, 4.773344], [5.704228, 2.844915, 15.165393], [4.047074, 0.515831, 15.178409], [5.721735, 5.780897, 13.814988], [4.066191, 3.495864, 13.108048], [5.720601, 1.226634, 12.582556], [4.077756, 6.4208, 11.69329], [5.729261, 4.188884, 10.929511], [4.082237, 1.928261, 10.280451], [5.75388, -0.289278, 9.449373], [4.089821, 4.891463, 8.623125], [5.737992, 2.631014, 8.12777], [4.078438, 0.334462, 7.372812], [5.748976, 5.529592, 6.032784], [4.095298, 3.157275, 6.069801], [8.974675, 5.725814, 16.458051], [7.333408, 3.436027, 17.244099], [8.987632, 1.176774, 17.740146], [7.328225, -0.990148, 18.586366], [8.981439, 4.147534, 19.381683], [7.322861, 1.91864, 20.07219], [8.979098, -0.285414, 20.805918], [7.427844, 6.223196, 0.440002], [9.080791, 4.025232, 1.168114], [7.424507, 1.819593, 1.80484], [9.071062, 6.927297, 2.635968], [7.418312, 4.732521, 3.456326], [9.043193, 2.464026, 4.020009], [7.416364, 0.299011, 4.55556], [8.998136, 2.84437, 15.164827], [7.351813, 0.515508, 15.155206], [9.031035, 5.779363, 13.816515], [7.370076, 3.506012, 13.103925], [9.019765, 1.228204, 12.580883], [7.376232, 6.429595, 11.672282], [9.029389, 4.189994, 10.93018], [7.381431, 1.935372, 10.26478], [9.012799, -0.288497, 9.448439], [7.387498, 4.9385, 8.582462], [9.041774, 2.629089, 8.127569], [7.383025, 0.409751, 7.120332], [9.052588, 5.533213, 6.032602], [7.402508, 3.237554, 6.06599]]}}, {"cell": "Σ5(210) tilt boundary with one Ir", "site": "interstitial, 10 neighbours at 2.53–3.23 Å and the next at 4.08", "energy_from_the_grain_eV": 0.258, "k_mesh": [3, 5, 2], "energy_eV": -847259.1687070524, "stress_GPa": [[-1.4675, 0.0007, -0.2065], [0.0007, -0.2767, -0.1984], [-0.2065, -0.1984, -1.7367]], "total_site_moment_bohr_magnetons": 0.0, "start_made_by": "relaxation in the learned potential PET-OMat", "start_angstrom": {"symbols": ["Ta", "Ta", "Ta", "Ta", "Ta", "Ta", "Ta", "Ta", "Ta", "Ta", "Ta", "Ta", "Ta", "Ta", "Ta", "Ta", "Ta", "Ta", "Ta", "Ta", "Ta", "Ta", "Ta", "Ta", "Ta", "Ta", "Ta", "Ta", "Ta", "Ta", "Ta", "Ta", "Ta", "Ta", "Ta", "Ta", "Ta", "Ta", "Ta", "Ta", "Ta", "Ta", "Ta", "Ta", "Ta", "Ta", "Ta", "Ta", "Ta", "Ta", "Ta", "Ta", "Ta", "Ta", "Ta", "Ta", "Ta", "Ta", "Ta", "Ta", "Ta", "Ta", "Ta", "Ta", "Ta", "Ta", "Ta", "Ta", "Ta", "Ta", "Ta", "Ta", "Ta", "Ta", "Ta", "Ta", "Ta", "Ta", "Ta", "Ta", "Ta", "Ta", "Ta", "Ta", "Ir"], "cell": [[9.9156, 0.0, 0.0], [0.0, 7.390652, 0.0], [-0.110173, -1.354953, 21.16825]], "positions": [[2.359163, 5.751315, 16.481776], [0.71535, 3.454596, 17.210495], [2.371729, 1.190022, 17.724001], [0.708296, -0.980251, 18.56544], [2.358665, 4.136575, 19.339443], [0.704102, 1.90283, 20.038103], [2.353645, -0.290783, 20.76342], [0.812174, 6.183453, 0.358258], [2.456747, 3.985514, 1.107226], [0.809314, 1.762973, 1.796463], [2.485026, 6.872398, 2.542505], [0.790111, 4.737644, 3.424801], [2.43779, 2.446756, 3.980276], [0.835056, 0.139511, 4.565336], [2.383854, 2.838067, 15.170668], [0.734795, 0.522515, 15.169922], [2.399498, 5.780082, 13.884729], [0.761007, 3.544118, 13.112578], [2.406051, 1.267718, 12.640567], [0.739585, 6.480636, 11.744733], [2.428882, 4.267728, 10.978423], [0.784204, 1.987669, 10.335517], [2.467704, -0.225258, 9.736064], [0.817923, 4.996484, 8.632913], [2.465852, 2.736105, 8.193485], [1.376308, 0.253249, 7.354222], [2.487262, 5.407635, 5.847133], [0.808591, 3.223355, 6.063953], [5.66424, 5.752233, 16.482017], [4.025446, 3.453248, 17.205124], [5.676845, 1.19078, 17.724038], [4.015728, -0.981778, 18.571802], [5.663982, 4.136977, 19.33934], [4.009181, 1.90067, 20.034831], [5.657542, -0.290773, 20.763448], [4.110937, 6.184375, 0.361279], [5.762538, 3.985443, 1.10722], [4.103171, 1.768826, 1.809758], [5.713583, 6.87079, 2.540078], [4.101513, 4.690708, 3.402645], [5.748643, 2.445893, 3.980643], [4.07259, 0.156558, 4.790177], [5.717877, 2.83822, 15.17036], [4.049551, 0.512342, 15.154058], [5.760187, 5.779334, 13.885157], [4.07409, 3.542602, 13.150321], [5.743368, 1.26771, 12.640655], [4.080844, 6.482821, 11.860168], [5.737427, 4.26799, 10.976595], [4.089488, 2.043686, 10.390319], [5.716168, -0.224544, 9.732139], [4.089003, 5.020529, 8.606915], [5.730954, 2.739831, 8.192979], [4.115407, 0.367613, 7.556491], [5.704111, 5.408082, 5.848995], [4.095893, 3.014652, 6.07226], [8.971698, 5.752475, 16.459327], [7.3336, 3.459336, 17.210239], [8.981077, 1.18965, 17.725806], [7.323386, -0.979774, 18.565057], [8.969121, 4.138815, 19.342148], [7.314339, 1.902876, 20.038026], [8.963261, -0.292465, 20.752632], [7.411161, 6.183174, 0.357674], [9.067385, 3.994154, 1.111657], [7.397054, 1.762662, 1.797193], [9.057525, 6.90352, 2.493898], [7.413661, 4.736036, 3.42547], [9.052384, 2.46141, 3.917029], [7.308791, 0.138217, 4.561025], [9.005526, 2.859958, 15.160831], [7.363605, 0.52074, 15.17082], [9.03791, 5.792153, 13.841814], [7.388079, 3.544151, 13.108663], [9.032411, 1.273669, 12.614667], [7.419447, 6.47968, 11.743921], [9.041794, 4.249923, 10.92201], [7.392994, 1.988016, 10.33497], [9.048141, -0.21343, 9.313683], [7.360885, 4.999304, 8.631016], [9.054573, 2.681156, 8.239097], [6.853398, 0.261017, 7.346647], [9.052995, 5.564378, 6.187249], [7.383265, 3.224493, 6.06362], [9.053783, 0.999925, 6.325751]]}, "relaxed_by_dft_angstrom": {"symbols": ["Ta", "Ta", "Ta", "Ta", "Ta", "Ta", "Ta", "Ta", "Ta", "Ta", "Ta", "Ta", "Ta", "Ta", "Ta", "Ta", "Ta", "Ta", "Ta", "Ta", "Ta", "Ta", "Ta", "Ta", "Ta", "Ta", "Ta", "Ta", "Ta", "Ta", "Ta", "Ta", "Ta", "Ta", "Ta", "Ta", "Ta", "Ta", "Ta", "Ta", "Ta", "Ta", "Ta", "Ta", "Ta", "Ta", "Ta", "Ta", "Ta", "Ta", "Ta", "Ta", "Ta", "Ta", "Ta", "Ta", "Ta", "Ta", "Ta", "Ta", "Ta", "Ta", "Ta", "Ta", "Ta", "Ta", "Ta", "Ta", "Ta", "Ta", "Ta", "Ta", "Ta", "Ta", "Ta", "Ta", "Ta", "Ta", "Ta", "Ta", "Ta", "Ta", "Ta", "Ta", "Ir"], "cell": [[9.9156, 0.0, 0.0], [0.0, 7.390652, 0.0], [-0.110173, -1.354953, 21.16825]], "positions": [[2.358826, 5.699895, 16.462889], [0.714807, 3.418256, 17.237205], [2.372803, 1.155996, 17.724121], [0.707317, -1.011076, 18.555269], [2.360962, 4.123628, 19.353235], [0.708502, 1.8868, 20.043017], [2.364665, -0.307816, 20.75998], [0.818068, 6.179564, 0.352952], [2.467839, 3.986696, 1.10736], [0.820469, 1.755931, 1.786436], [2.502748, 6.874759, 2.552595], [0.802647, 4.740637, 3.44002], [2.451863, 2.472992, 3.951991], [0.876106, 0.150463, 4.55143], [2.37555, 2.854225, 15.182581], [0.732126, 0.53891, 15.191937], [2.396749, 5.817314, 13.865686], [0.749064, 3.5752, 13.135694], [2.4072, 1.297224, 12.637528], [0.738455, 6.498703, 11.721431], [2.419369, 4.28436, 10.995217], [0.776062, 2.005107, 10.346654], [2.474112, -0.21123, 9.732237], [0.810474, 5.018053, 8.610588], [2.471504, 2.77468, 8.238989], [1.332538, 0.297318, 7.371237], [2.473715, 5.345776, 5.841703], [0.807677, 3.137494, 6.082111], [5.660031, 5.700431, 16.462525], [4.022292, 3.414734, 17.229733], [5.674054, 1.15649, 17.724472], [4.017929, -1.011614, 18.567344], [5.666569, 4.123965, 19.353567], [4.013207, 1.884752, 20.03847], [5.658913, -0.308231, 20.759891], [4.118103, 6.179088, 0.364447], [5.765961, 3.986716, 1.107208], [4.114713, 1.763327, 1.802985], [5.720097, 6.873307, 2.548816], [4.109248, 4.684745, 3.411234], [5.763663, 2.470567, 3.950842], [4.106925, 0.145864, 4.784026], [5.713867, 2.85549, 15.182476], [4.044765, 0.53194, 15.179475], [5.754951, 5.817353, 13.866008], [4.066128, 3.576658, 13.173439], [5.725447, 1.296768, 12.63762], [4.072415, 6.4982, 11.844555], [5.730495, 4.284819, 10.99331], [4.077773, 2.066071, 10.396661], [5.686907, -0.208287, 9.727413], [4.083831, 5.029655, 8.603447], [5.707157, 2.777461, 8.239692], [4.088231, 0.394917, 7.52199], [5.72468, 5.345207, 5.842436], [4.101121, 2.960167, 6.075843], [8.969018, 5.701958, 16.423352], [7.32948, 3.419762, 17.237577], [8.980607, 1.156122, 17.728717], [7.328714, -1.010925, 18.555018], [8.971892, 4.120587, 19.352713], [7.317015, 1.886772, 20.042769], [8.96971, -0.30581, 20.742361], [7.419798, 6.178993, 0.352128], [9.074433, 3.985134, 1.120119], [7.409722, 1.755731, 1.786498], [9.071041, 6.91336, 2.493019], [7.417596, 4.738324, 3.44003], [9.067248, 2.50186, 3.869934], [7.33818, 0.146766, 4.545093], [9.001602, 2.878251, 15.1759], [7.356596, 0.539158, 15.195671], [9.031063, 5.856338, 13.799392], [7.383182, 3.574212, 13.134044], [9.024048, 1.312348, 12.610794], [7.405074, 6.497634, 11.720814], [9.033247, 4.26983, 10.925343], [7.382051, 2.006246, 10.346403], [9.037475, -0.194883, 9.314496], [7.35954, 5.022028, 8.609375], [9.044289, 2.726317, 8.277485], [6.839645, 0.304281, 7.35781], [9.056351, 5.522547, 6.107916], [7.389285, 3.138749, 6.0796], [9.052651, 0.980585, 6.307813]]}}], "run_times": ["r²SCAN equation of state in the DFT code (1 atoms): 13 s on 16 vCPUs (Intel Xeon).", "vibrations with the learned potential PET-OMat (128 atoms): 99 s on 16 vCPUs (AMD EPYC).", "search for sites, and vibrations, with the learned potential PET-OMat, 4 runs (80 to 128 atoms): 110 to 184 s each on 16 vCPUs (AMD EPYC).", "r²SCAN relaxation, 15 runs (80 to 128 atoms): 41 to 1,581 s each on 16 vCPUs (AMD EPYC, Intel Xeon).", "search for the boundary's structure with the learned potential PET-OMat, 3 runs (80 to 108 atoms): 35 to 61 s each on 16 vCPUs (AMD EPYC)."]}